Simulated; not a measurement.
{"material": "Li in Cu at 800 K", "family": "solutes at the grain boundaries of a chip's metals", "design": {"metal": "Cu", "solute": "Li", "kelvin": 800}, "subject": "A solute's segregation to high-angle grain boundaries of a metal", "method": "The DFT code: r²SCAN with PAW at 420 eV and Gaussian smearing of 0.2 eV, extrapolated to none, with spin where the host is Ni, and a starting spin on solutes that may keep one. One solute lies in a cube of 108 atoms, or at one of three high-angle boundaries in a periodic bicrystal of 88 to 100. The learned potential PET-OMat (or PET-MAD, for O and F in Ni) picks up to four sites at each, and DFT relaxes them. The boundaries' widths, the harmonic vibrations and the thermal expansion come from such a potential. White and Coghlan's isotherm combines the sites. Each energy is corrected, from DFT's stress, for the strain that the cell would release if the grain could swell or the boundary widen. The boundary's stiffness is the potential's.", "check_against_measurements": {"summary": "Fourteen pairs, eleven in Cu or Ni and one each in Al, Pt and Nb, were compared with tracer diffusion, Auger spectra, microanalysis and boundary energies (among them Divinski and co-workers' on Ag, Bi, Ge and Ni in Cu), whose methods can differ by 0.3 eV, and by 0.9 for Fe in Cu. The change between two solutes, which was tested only in Cu and Ni, was 0.28 eV off, against 0.46 for predicting no change (in Cu alone, 0.27 against 0.34), with 17 of 18 large changes in the right direction, and our values were on average 0.2 eV too strong, and up to 0.5, or 0.7 for Co in Nb, a metal that isn't offered because one of our boundaries in it is unsound. The measured values were about 0.6 of ours, so the error grows with the strength, and none stronger than −1.1 eV was checked outside Fe. In Fe, which isn't offered, ten pairs did worse than predicting no change (0.55 against 0.35). Six more pairs, whose measurements are probably only bounds, came out 0.2 to 0.7 eV stronger than those, and nothing checks a solute in Ag, the deepest site or the added volume. The clean boundaries' energies, which the reports print, failed a check against hot metals (0.92 J/m² in Cu, against 0.63).", "properties": {"free energy of segregation to the boundaries": {"bar": "missed, with an error in a change of 0.28 eV on the fourteen pairs that we picked after seeing the measurements and before calculating, which is just at the bar and beats the 0.46 of predicting no change, and of 0.47 eV, with 12 of 18 large changes in the right direction, under the rules as first written, where predicting no change gives 0.39", "least_change_taken_as_resolved": "0.55 eV"}}, "failed": {"a clean boundary's energy": "an error in a change of 0.60 in the logarithm, against a bar of 0.30 and 0.50 for predicting no change"}}, "limits": "Three ordered boundaries stand for a polycrystal's. The sites fill independently, so solutes neither attract nor repel one another, beyond their own images 7 to 10 Å away. Whether the solute would dissolve or precipitate isn't tested. A site is set aside if the boundary rebuilds around it and stays so without the solute. In the small cell one grain can slide about 1 Å towards a solute. Such sites are kept, and their number is rough. A solute with no preference comes out near −0.05 eV, since the sites that are counted can make several monolayers. A solute with spin starts from one state in each cell, and no lower one is sought. In test cells of non-magnetic metals, of which only Cu's had a grain boundary, other starts lowered none by more than 0.13 eV, except Co in Au (0.7 eV).", "values": [{"property": "volume that one dissolved atom adds", "value": 0.374, "unit": "Å³"}, {"property": "free energy of segregation to the boundaries", "value": -0.248, "unit": "eV"}, {"property": "segregation energy at the deepest site that was calculated", "value": -0.238, "unit": "eV"}], "free_energy_of_segregation_eV_by_kelvin": {"400": -0.23, "500": -0.232, "600": -0.236, "700": -0.241, "800": -0.248, "900": -0.255}, "report": "Cu is fcc here, with a = 3.577 Å and a bulk modulus of 163 GPa.\nIn the grain, Li (in place of one Cu, 12 neighbours at 2.54 Å and the next at 3.56) changes the volume by +0.37 Å³, or +3% of one Cu atom's. The learned potential PET-OMat relaxed that cell, and r²SCAN's forces on it were too small to ask for a further step.\nThe energy to move one Li from the grain to each site, without vibrations, so that a negative one attracts it. The learned potential PET-OMat picked and first relaxed these sites, and r²SCAN in the DFT code relaxed them further wherever its forces asked for that. A site's number names a place in that clean boundary, and is the same for every solute in this metal. Its count can take in other sites that are nearly alike.\n  Σ5(210) tilt, clean 1.04 J/m² at 0 K:\n    -0.24 eV, counted as 14.0 sites/nm² (in place of one Cu, 0.3 Å from site 2, 15 neighbours at 2.45–3.30 Å and the next at 3.59)\n    -0.22 eV, counted as 7.0 sites/nm² (in place of one Cu, 0.0 Å from site 3, 12 neighbours at 2.64–2.77 Å and the next at 3.48)\n    -0.07 eV, counted as 14.0 sites/nm² (in place of one Cu, 0.1 Å from site 1, with like sites only 2.27 Å apart, 10 neighbours at 2.22–2.72 Å and the next at 3.42)\n    +0.11 eV, counted as 7.0 sites/nm² (interstitial, 11 neighbours at 2.20–2.96 Å and the next at 3.47)\n  Σ9(221) tilt, clean 0.86 J/m² at 0 K:\n    -0.24 eV, counted as 10.4 sites/nm² (in place of one Cu, 0.2 Å from site 3, with like sites only 2.53 Å apart, 11 neighbours at 2.33–2.89 Å and the next at 3.32)\n    -0.08 eV, counted as 10.4 sites/nm² (in place of one Cu, 0.0 Å from site 9, with like sites only 2.53 Å apart, 12 neighbours at 2.43–2.59 Å and the next at 3.46)\n    -0.06 eV, counted as 10.4 sites/nm² (in place of one Cu, 0.1 Å from site 6, with like sites only 2.53 Å apart, 12 neighbours at 2.49–2.88 Å and the next at 3.29)\n  Σ5(100) twist, clean 0.87 J/m² at 0 K:\n    -0.16 eV, counted as 6.3 sites/nm² (in place of one Cu, 0.0 Å from site 2, 12 neighbours at 2.64–2.66 Å and the next at 3.48)\n    -0.13 eV, counted as 25.0 sites/nm² (in place of one Cu, 0.1 Å from site 1, with like sites only 2.35 Å apart, 11 neighbours at 2.34–3.03 Å and the next at 3.42)\n    -0.02 eV, counted as 31.3 sites/nm² (in place of one Cu, 0.0 Å from site 3, with like sites only 2.49 Å apart, 12 neighbours at 2.47–2.65 Å and the next at 3.49)\n    +0.49 eV, counted as 3.1 sites/nm² (interstitial, with the grains slid, 6 neighbours at 2.22–2.39 Å and the next at 2.66)\nTo the three boundaries together, at 800 K and a quarter of a monolayer, the free energy of segregation is -0.25 eV. It would be -0.22 without the vibrations and thermal expansion, which are the learned potential's, on the structures that it relaxed.", "cells": [{"cell": "clean grain", "dft_version": "0.2.0", "k_mesh": [6, 6, 6], "energy_eV": -716173.368090774, "stress_GPa": [[-0.0239, 0.0, -0.0], [0.0, -0.0239, -0.0], [-0.0, -0.0, -0.0239]], "total_site_moment_bohr_magnetons": 0.0, "start_made_by": "the ideal lattice", "start_angstrom": {"symbols": ["Cu", "Cu", "Cu", "Cu", "Cu", "Cu", "Cu", "Cu", "Cu", "Cu", "Cu", "Cu", "Cu", "Cu", "Cu", "Cu", "Cu", "Cu", "Cu", "Cu", "Cu", "Cu", "Cu", "Cu", "Cu", "Cu", "Cu", "Cu", "Cu", "Cu", "Cu", "Cu", "Cu", "Cu", "Cu", "Cu", "Cu", "Cu", "Cu", "Cu", "Cu", "Cu", "Cu", "Cu", "Cu", "Cu", "Cu", "Cu", "Cu", "Cu", "Cu", "Cu", "Cu", "Cu", "Cu", "Cu", "Cu", "Cu", "Cu", "Cu", "Cu", "Cu", "Cu", "Cu", "Cu", "Cu", "Cu", "Cu", "Cu", "Cu", "Cu", "Cu", "Cu", "Cu", "Cu", "Cu", "Cu", "Cu", "Cu", "Cu", "Cu", "Cu", "Cu", "Cu", "Cu", "Cu", "Cu", "Cu", "Cu", "Cu", "Cu", "Cu", "Cu", "Cu", "Cu", "Cu", "Cu", "Cu", "Cu", "Cu", "Cu", "Cu", "Cu", "Cu", "Cu", "Cu", "Cu", "Cu"], "cell": [[10.7304, 0.0, 0.0], [0.0, 10.7304, 0.0], [0.0, 0.0, 10.7304]], "positions": [[0.0, 0.0, 0.0], [0.0, 1.7884, 1.7884], [1.7884, 0.0, 1.7884], [1.7884, 1.7884, 0.0], [0.0, 0.0, 3.5768], [0.0, 1.7884, 5.3652], [1.7884, 0.0, 5.3652], [1.7884, 1.7884, 3.5768], [0.0, 0.0, 7.1536], [0.0, 1.7884, 8.942], [1.7884, 0.0, 8.942], [1.7884, 1.7884, 7.1536], [0.0, 3.5768, 0.0], [0.0, 5.3652, 1.7884], [1.7884, 3.5768, 1.7884], [1.7884, 5.3652, 0.0], [0.0, 3.5768, 3.5768], [0.0, 5.3652, 5.3652], [1.7884, 3.5768, 5.3652], [1.7884, 5.3652, 3.5768], [0.0, 3.5768, 7.1536], [0.0, 5.3652, 8.942], [1.7884, 3.5768, 8.942], [1.7884, 5.3652, 7.1536], [0.0, 7.1536, 0.0], [0.0, 8.942, 1.7884], [1.7884, 7.1536, 1.7884], [1.7884, 8.942, 0.0], [0.0, 7.1536, 3.5768], [0.0, 8.942, 5.3652], [1.7884, 7.1536, 5.3652], [1.7884, 8.942, 3.5768], [0.0, 7.1536, 7.1536], [0.0, 8.942, 8.942], [1.7884, 7.1536, 8.942], [1.7884, 8.942, 7.1536], [3.5768, 0.0, 0.0], [3.5768, 1.7884, 1.7884], [5.3652, 0.0, 1.7884], [5.3652, 1.7884, 0.0], [3.5768, 0.0, 3.5768], [3.5768, 1.7884, 5.3652], [5.3652, 0.0, 5.3652], [5.3652, 1.7884, 3.5768], [3.5768, 0.0, 7.1536], [3.5768, 1.7884, 8.942], [5.3652, 0.0, 8.942], [5.3652, 1.7884, 7.1536], [3.5768, 3.5768, 0.0], [3.5768, 5.3652, 1.7884], [5.3652, 3.5768, 1.7884], [5.3652, 5.3652, 0.0], [3.5768, 3.5768, 3.5768], [3.5768, 5.3652, 5.3652], [5.3652, 3.5768, 5.3652], [5.3652, 5.3652, 3.5768], [3.5768, 3.5768, 7.1536], [3.5768, 5.3652, 8.942], [5.3652, 3.5768, 8.942], [5.3652, 5.3652, 7.1536], [3.5768, 7.1536, 0.0], [3.5768, 8.942, 1.7884], [5.3652, 7.1536, 1.7884], [5.3652, 8.942, 0.0], [3.5768, 7.1536, 3.5768], [3.5768, 8.942, 5.3652], [5.3652, 7.1536, 5.3652], [5.3652, 8.942, 3.5768], [3.5768, 7.1536, 7.1536], [3.5768, 8.942, 8.942], [5.3652, 7.1536, 8.942], [5.3652, 8.942, 7.1536], [7.1536, 0.0, 0.0], [7.1536, 1.7884, 1.7884], [8.942, 0.0, 1.7884], [8.942, 1.7884, 0.0], [7.1536, 0.0, 3.5768], [7.1536, 1.7884, 5.3652], [8.942, 0.0, 5.3652], [8.942, 1.7884, 3.5768], [7.1536, 0.0, 7.1536], [7.1536, 1.7884, 8.942], [8.942, 0.0, 8.942], [8.942, 1.7884, 7.1536], [7.1536, 3.5768, 0.0], [7.1536, 5.3652, 1.7884], [8.942, 3.5768, 1.7884], [8.942, 5.3652, 0.0], [7.1536, 3.5768, 3.5768], [7.1536, 5.3652, 5.3652], [8.942, 3.5768, 5.3652], [8.942, 5.3652, 3.5768], [7.1536, 3.5768, 7.1536], [7.1536, 5.3652, 8.942], [8.942, 3.5768, 8.942], [8.942, 5.3652, 7.1536], [7.1536, 7.1536, 0.0], [7.1536, 8.942, 1.7884], [8.942, 7.1536, 1.7884], [8.942, 8.942, 0.0], [7.1536, 7.1536, 3.5768], [7.1536, 8.942, 5.3652], [8.942, 7.1536, 5.3652], [8.942, 8.942, 3.5768], [7.1536, 7.1536, 7.1536], [7.1536, 8.942, 8.942], [8.942, 7.1536, 8.942], [8.942, 8.942, 7.1536]]}, "relaxed_by_dft_angstrom": {"symbols": ["Cu", "Cu", "Cu", "Cu", "Cu", "Cu", "Cu", "Cu", "Cu", "Cu", "Cu", "Cu", "Cu", "Cu", "Cu", "Cu", "Cu", "Cu", "Cu", "Cu", "Cu", "Cu", "Cu", "Cu", "Cu", "Cu", "Cu", "Cu", "Cu", "Cu", "Cu", "Cu", "Cu", "Cu", "Cu", "Cu", "Cu", "Cu", "Cu", "Cu", "Cu", "Cu", "Cu", "Cu", "Cu", "Cu", "Cu", "Cu", "Cu", "Cu", "Cu", "Cu", "Cu", "Cu", "Cu", "Cu", "Cu", "Cu", "Cu", "Cu", "Cu", "Cu", "Cu", "Cu", "Cu", "Cu", "Cu", "Cu", "Cu", "Cu", "Cu", "Cu", "Cu", "Cu", "Cu", "Cu", "Cu", "Cu", "Cu", "Cu", "Cu", "Cu", "Cu", "Cu", "Cu", "Cu", "Cu", "Cu", "Cu", "Cu", "Cu", "Cu", "Cu", "Cu", "Cu", "Cu", "Cu", "Cu", "Cu", "Cu", "Cu", "Cu", "Cu", "Cu", "Cu", "Cu", "Cu", "Cu"], "cell": [[10.7304, 0.0, 0.0], [0.0, 10.7304, 0.0], [0.0, 0.0, 10.7304]], "positions": [[-0.0, -0.0, -0.0], [-0.0, 1.7884, 1.7884], [1.7884, -0.0, 1.7884], [1.7884, 1.7884, -0.0], [-0.0, -0.0, 3.5768], [-0.0, 1.7884, 5.3652], [1.7884, -0.0, 5.3652], [1.7884, 1.7884, 3.5768], [-0.0, -0.0, 7.1536], [-0.0, 1.7884, 8.942], [1.7884, -0.0, 8.942], [1.7884, 1.7884, 7.1536], [-0.0, 3.5768, -0.0], [-0.0, 5.3652, 1.7884], [1.7884, 3.5768, 1.7884], [1.7884, 5.3652, -0.0], [-0.0, 3.5768, 3.5768], [-0.0, 5.3652, 5.3652], [1.7884, 3.5768, 5.3652], [1.7884, 5.3652, 3.5768], [-0.0, 3.5768, 7.1536], [-0.0, 5.3652, 8.942], [1.7884, 3.5768, 8.942], [1.7884, 5.3652, 7.1536], [-0.0, 7.1536, -0.0], [-0.0, 8.942, 1.7884], [1.7884, 7.1536, 1.7884], [1.7884, 8.942, -0.0], [-0.0, 7.1536, 3.5768], [-0.0, 8.942, 5.3652], [1.7884, 7.1536, 5.3652], [1.7884, 8.942, 3.5768], [-0.0, 7.1536, 7.1536], [-0.0, 8.942, 8.942], [1.7884, 7.1536, 8.942], [1.7884, 8.942, 7.1536], [3.5768, -0.0, -0.0], [3.5768, 1.7884, 1.7884], [5.3652, -0.0, 1.7884], [5.3652, 1.7884, -0.0], [3.5768, -0.0, 3.5768], [3.5768, 1.7884, 5.3652], [5.3652, -0.0, 5.3652], [5.3652, 1.7884, 3.5768], [3.5768, -0.0, 7.1536], [3.5768, 1.7884, 8.942], [5.3652, -0.0, 8.942], [5.3652, 1.7884, 7.1536], [3.5768, 3.5768, -0.0], [3.5768, 5.3652, 1.7884], [5.3652, 3.5768, 1.7884], [5.3652, 5.3652, -0.0], [3.5768, 3.5768, 3.5768], [3.5768, 5.3652, 5.3652], [5.3652, 3.5768, 5.3652], [5.3652, 5.3652, 3.5768], [3.5768, 3.5768, 7.1536], [3.5768, 5.3652, 8.942], [5.3652, 3.5768, 8.942], [5.3652, 5.3652, 7.1536], [3.5768, 7.1536, -0.0], [3.5768, 8.942, 1.7884], [5.3652, 7.1536, 1.7884], [5.3652, 8.942, -0.0], [3.5768, 7.1536, 3.5768], [3.5768, 8.942, 5.3652], [5.3652, 7.1536, 5.3652], [5.3652, 8.942, 3.5768], [3.5768, 7.1536, 7.1536], [3.5768, 8.942, 8.942], [5.3652, 7.1536, 8.942], [5.3652, 8.942, 7.1536], [7.1536, -0.0, -0.0], [7.1536, 1.7884, 1.7884], [8.942, -0.0, 1.7884], [8.942, 1.7884, -0.0], [7.1536, -0.0, 3.5768], [7.1536, 1.7884, 5.3652], [8.942, -0.0, 5.3652], [8.942, 1.7884, 3.5768], [7.1536, -0.0, 7.1536], [7.1536, 1.7884, 8.942], [8.942, -0.0, 8.942], [8.942, 1.7884, 7.1536], [7.1536, 3.5768, -0.0], [7.1536, 5.3652, 1.7884], [8.942, 3.5768, 1.7884], [8.942, 5.3652, -0.0], [7.1536, 3.5768, 3.5768], [7.1536, 5.3652, 5.3652], [8.942, 3.5768, 5.3652], [8.942, 5.3652, 3.5768], [7.1536, 3.5768, 7.1536], [7.1536, 5.3652, 8.942], [8.942, 3.5768, 8.942], [8.942, 5.3652, 7.1536], [7.1536, 7.1536, -0.0], [7.1536, 8.942, 1.7884], [8.942, 7.1536, 1.7884], [8.942, 8.942, -0.0], [7.1536, 7.1536, 3.5768], [7.1536, 8.942, 5.3652], [8.942, 7.1536, 5.3652], [8.942, 8.942, 3.5768], [7.1536, 7.1536, 7.1536], [7.1536, 8.942, 8.942], [8.942, 7.1536, 8.942], [8.942, 8.942, 7.1536]]}}, {"cell": "grain with one Li", "site": "in place of one Cu, 12 neighbours at 2.54 Å and the next at 3.56", "energy_from_the_grain_eV": 0.0, "k_mesh": [6, 6, 6], "energy_eV": -709747.3189555486, "stress_GPa": [[-0.0733, 0.0, -0.0], [0.0, -0.0733, -0.0], [-0.0, -0.0, -0.0733]], "total_site_moment_bohr_magnetons": 0.0, "start_made_by": "relaxation in the learned potential PET-OMat", "start_angstrom": {"symbols": ["Li", "Cu", "Cu", "Cu", "Cu", "Cu", "Cu", "Cu", "Cu", "Cu", "Cu", "Cu", "Cu", "Cu", "Cu", "Cu", "Cu", "Cu", "Cu", "Cu", "Cu", "Cu", "Cu", "Cu", "Cu", "Cu", "Cu", "Cu", "Cu", "Cu", "Cu", "Cu", "Cu", "Cu", "Cu", "Cu", "Cu", "Cu", "Cu", "Cu", "Cu", "Cu", "Cu", "Cu", "Cu", "Cu", "Cu", "Cu", "Cu", "Cu", "Cu", "Cu", "Cu", "Cu", "Cu", "Cu", "Cu", "Cu", "Cu", "Cu", "Cu", "Cu", "Cu", "Cu", "Cu", "Cu", "Cu", "Cu", "Cu", "Cu", "Cu", "Cu", "Cu", "Cu", "Cu", "Cu", "Cu", "Cu", "Cu", "Cu", "Cu", "Cu", "Cu", "Cu", "Cu", "Cu", "Cu", "Cu", "Cu", "Cu", "Cu", "Cu", "Cu", "Cu", "Cu", "Cu", "Cu", "Cu", "Cu", "Cu", "Cu", "Cu", "Cu", "Cu", "Cu", "Cu", "Cu", "Cu"], "cell": [[10.7304, 0.0, 0.0], [0.0, 10.7304, 0.0], [0.0, 0.0, 10.7304]], "positions": [[0.001142, 0.002503, 0.005775], [0.001142, 1.796133, 1.799405], [1.794771, 0.002503, 1.799405], [1.794771, 1.796133, 0.005775], [0.001142, 0.002503, 3.567786], [0.001142, 1.787454, 5.370975], [1.786093, 0.002503, 5.370975], [1.789654, 1.791016, 3.58237], [0.001142, 0.002503, 7.174164], [0.001142, 1.796133, 8.942545], [1.794771, 0.002503, 8.942545], [1.789654, 1.791016, 7.159581], [0.001142, 3.564514, 0.005775], [0.001142, 5.367703, 1.790726], [1.789654, 3.579098, 1.794288], [1.786093, 5.367703, 0.005775], [0.001142, 3.584681, 3.587953], [0.001142, 5.367703, 5.370975], [1.789965, 3.578747, 5.370975], [1.789965, 5.367703, 3.582019], [0.001142, 3.584681, 7.153997], [0.001142, 5.367703, 8.951224], [1.789654, 3.579098, 8.947662], [1.789965, 5.367703, 7.159932], [0.001142, 7.170892, 0.005775], [0.001142, 8.939273, 1.799405], [1.789654, 7.156309, 1.794288], [1.794771, 8.939273, 0.005775], [0.001142, 7.150725, 3.587953], [0.001142, 8.947952, 5.370975], [1.789965, 7.15666, 5.370975], [1.789654, 8.944391, 3.58237], [0.001142, 7.150725, 7.153997], [0.001142, 8.939273, 8.942545], [1.789654, 7.156309, 8.947662], [1.789654, 8.944391, 7.159581], [3.563152, 0.002503, 0.005775], [3.577736, 1.791016, 1.794288], [5.366342, 0.002503, 1.790726], [5.366342, 1.787454, 0.005775], [3.58332, 0.002503, 3.587953], [3.577385, 1.791327, 5.370975], [5.366342, 0.002503, 5.370975], [5.366342, 1.791327, 3.582019], [3.58332, 0.002503, 7.153997], [3.577736, 1.791016, 8.947662], [5.366342, 0.002503, 8.951224], [5.366342, 1.791327, 7.159932], [3.58332, 3.584681, 0.005775], [3.577385, 5.367703, 1.794599], [5.366342, 3.578747, 1.794599], [5.366342, 5.367703, 0.005775], [3.577819, 3.579181, 3.582453], [3.577973, 5.367703, 5.370975], [5.366342, 3.579335, 5.370975], [5.366342, 5.367703, 3.582607], [3.577819, 3.579181, 7.159498], [3.577385, 5.367703, 8.947351], [5.366342, 3.578747, 8.947351], [5.366342, 5.367703, 7.159344], [3.58332, 7.150725, 0.005775], [3.577736, 8.944391, 1.794288], [5.366342, 7.15666, 1.794599], [5.366342, 8.947952, 0.005775], [3.577819, 7.156226, 3.582453], [3.577385, 8.944079, 5.370975], [5.366342, 7.156072, 5.370975], [5.366342, 8.944079, 3.582019], [3.577819, 7.156226, 7.159498], [3.577736, 8.944391, 8.947662], [5.366342, 7.15666, 8.947351], [5.366342, 8.944079, 7.159932], [7.169531, 0.002503, 0.005775], [7.154947, 1.791016, 1.794288], [8.937912, 0.002503, 1.799405], [8.937912, 1.796133, 0.005775], [7.149364, 0.002503, 3.587953], [7.155298, 1.791327, 5.370975], [8.946591, 0.002503, 5.370975], [8.943029, 1.791016, 3.58237], [7.149364, 0.002503, 7.153997], [7.154947, 1.791016, 8.947662], [8.937912, 0.002503, 8.942545], [8.943029, 1.791016, 7.159581], [7.149364, 3.584681, 0.005775], [7.155298, 5.367703, 1.794599], [8.943029, 3.579098, 1.794288], [8.946591, 5.367703, 0.005775], [7.154864, 3.579181, 3.582453], [7.15471, 5.367703, 5.370975], [8.942718, 3.578747, 5.370975], [8.942718, 5.367703, 3.582019], [7.154864, 3.579181, 7.159498], [7.155298, 5.367703, 8.947351], [8.943029, 3.579098, 8.947662], [8.942718, 5.367703, 7.159932], [7.149364, 7.150725, 0.005775], [7.154947, 8.944391, 1.794288], [8.943029, 7.156309, 1.794288], [8.937912, 8.939273, 0.005775], [7.154864, 7.156226, 3.582453], [7.155298, 8.944079, 5.370975], [8.942718, 7.15666, 5.370975], [8.943029, 8.944391, 3.58237], [7.154864, 7.156226, 7.159498], [7.154947, 8.944391, 8.947662], [8.943029, 7.156309, 8.947662], [8.943029, 8.944391, 7.159581]]}, "relaxed_by_dft_angstrom": {"symbols": ["Li", "Cu", "Cu", "Cu", "Cu", "Cu", "Cu", "Cu", "Cu", "Cu", "Cu", "Cu", "Cu", "Cu", "Cu", "Cu", "Cu", "Cu", "Cu", "Cu", "Cu", "Cu", "Cu", "Cu", "Cu", "Cu", "Cu", "Cu", "Cu", "Cu", "Cu", "Cu", "Cu", "Cu", "Cu", "Cu", "Cu", "Cu", "Cu", "Cu", "Cu", "Cu", "Cu", "Cu", "Cu", "Cu", "Cu", "Cu", "Cu", "Cu", "Cu", "Cu", "Cu", "Cu", "Cu", "Cu", "Cu", "Cu", "Cu", "Cu", "Cu", "Cu", "Cu", "Cu", "Cu", "Cu", "Cu", "Cu", "Cu", "Cu", "Cu", "Cu", "Cu", "Cu", "Cu", "Cu", "Cu", "Cu", "Cu", "Cu", "Cu", "Cu", "Cu", "Cu", "Cu", "Cu", "Cu", "Cu", "Cu", "Cu", "Cu", "Cu", "Cu", "Cu", "Cu", "Cu", "Cu", "Cu", "Cu", "Cu", "Cu", "Cu", "Cu", "Cu", "Cu", "Cu", "Cu", "Cu"], "cell": [[10.7304, 0.0, 0.0], [0.0, 10.7304, 0.0], [0.0, 0.0, 10.7304]], "positions": [[0.001142, 0.002503, 0.005775], [0.001142, 1.796133, 1.799405], [1.794772, 0.002503, 1.799405], [1.794772, 1.796133, 0.005775], [0.001142, 0.002503, 3.567786], [0.001142, 1.787454, 5.370975], [1.786093, 0.002503, 5.370975], [1.789654, 1.791016, 3.58237], [0.001142, 0.002503, 7.174164], [0.001142, 1.796133, 8.942545], [1.794772, 0.002503, 8.942545], [1.789654, 1.791016, 7.159581], [0.001142, 3.564514, 0.005775], [0.001142, 5.367703, 1.790726], [1.789654, 3.579098, 1.794288], [1.786093, 5.367703, 0.005775], [0.001142, 3.584681, 3.587953], [0.001142, 5.367703, 5.370975], [1.789966, 3.578747, 5.370975], [1.789966, 5.367703, 3.582019], [0.001142, 3.584681, 7.153997], [0.001142, 5.367703, 8.951224], [1.789654, 3.579098, 8.947662], [1.789966, 5.367703, 7.159932], [0.001142, 7.170892, 0.005775], [0.001142, 8.939273, 1.799405], [1.789654, 7.156309, 1.794288], [1.794772, 8.939273, 0.005775], [0.001142, 7.150725, 3.587953], [0.001142, 8.947952, 5.370975], [1.789966, 7.15666, 5.370975], [1.789654, 8.944391, 3.58237], [0.001142, 7.150725, 7.153997], [0.001142, 8.939273, 8.942545], [1.789654, 7.156309, 8.947662], [1.789654, 8.944391, 7.159581], [3.563153, 0.002503, 0.005775], [3.577736, 1.791016, 1.794288], [5.366342, 0.002503, 1.790726], [5.366342, 1.787454, 0.005775], [3.58332, 0.002503, 3.587953], [3.577385, 1.791327, 5.370975], [5.366342, 0.002503, 5.370975], [5.366342, 1.791327, 3.582019], [3.58332, 0.002503, 7.153997], [3.577736, 1.791016, 8.947662], [5.366342, 0.002503, 8.951224], [5.366342, 1.791327, 7.159932], [3.58332, 3.584681, 0.005775], [3.577385, 5.367703, 1.794599], [5.366342, 3.578747, 1.794599], [5.366342, 5.367703, 0.005775], [3.577819, 3.579181, 3.582453], [3.577973, 5.367703, 5.370975], [5.366342, 3.579335, 5.370975], [5.366342, 5.367703, 3.582607], [3.577819, 3.579181, 7.159498], [3.577385, 5.367703, 8.947351], [5.366342, 3.578747, 8.947351], [5.366342, 5.367703, 7.159344], [3.58332, 7.150725, 0.005775], [3.577736, 8.944391, 1.794288], [5.366342, 7.15666, 1.794599], [5.366342, 8.947952, 0.005775], [3.577819, 7.156226, 3.582453], [3.577385, 8.944079, 5.370975], [5.366342, 7.156072, 5.370975], [5.366342, 8.944079, 3.582019], [3.577819, 7.156226, 7.159498], [3.577736, 8.944391, 8.947662], [5.366342, 7.15666, 8.947351], [5.366342, 8.944079, 7.159932], [7.169531, 0.002503, 0.005775], [7.154947, 1.791016, 1.794288], [8.937912, 0.002503, 1.799405], [8.937912, 1.796133, 0.005775], [7.149364, 0.002503, 3.587953], [7.155298, 1.791327, 5.370975], [8.946591, 0.002503, 5.370975], [8.943029, 1.791016, 3.58237], [7.149364, 0.002503, 7.153997], [7.154947, 1.791016, 8.947662], [8.937912, 0.002503, 8.942545], [8.943029, 1.791016, 7.159581], [7.149364, 3.584681, 0.005775], [7.155298, 5.367703, 1.794599], [8.943029, 3.579098, 1.794288], [8.946591, 5.367703, 0.005775], [7.154864, 3.579181, 3.582453], [7.15471, 5.367703, 5.370975], [8.942718, 3.578747, 5.370975], [8.942718, 5.367703, 3.582019], [7.154864, 3.579181, 7.159498], [7.155298, 5.367703, 8.947351], [8.943029, 3.579098, 8.947662], [8.942718, 5.367703, 7.159932], [7.149364, 7.150725, 0.005775], [7.154947, 8.944391, 1.794288], [8.943029, 7.156309, 1.794288], [8.937912, 8.939273, 0.005775], [7.154864, 7.156226, 3.582453], [7.155298, 8.944079, 5.370975], [8.942718, 7.15666, 5.370975], [8.943029, 8.944391, 3.58237], [7.154864, 7.156226, 7.159498], [7.154947, 8.944391, 8.947662], [8.943029, 7.156309, 8.947662], [8.943029, 8.944391, 7.159581]]}}, {"cell": "clean Σ5(210) tilt boundary", "dft_version": "0.2.0", "k_mesh": [5, 4, 2], "energy_eV": -583541.2245810655, "stress_GPa": [[1.6863, 0.0022, -0.0422], [0.0022, 2.2322, -0.0148], [-0.0422, -0.0148, 0.4077]], "total_site_moment_bohr_magnetons": 0.0, "start_made_by": "relaxation in the learned potential PET-OMat", "start_angstrom": {"symbols": ["Cu", "Cu", "Cu", "Cu", "Cu", "Cu", "Cu", "Cu", "Cu", "Cu", "Cu", "Cu", "Cu", "Cu", "Cu", "Cu", "Cu", "Cu", "Cu", "Cu", "Cu", "Cu", "Cu", "Cu", "Cu", "Cu", "Cu", "Cu", "Cu", "Cu", "Cu", "Cu", "Cu", "Cu", "Cu", "Cu", "Cu", "Cu", "Cu", "Cu", "Cu", "Cu", "Cu", "Cu", "Cu", "Cu", "Cu", "Cu", "Cu", "Cu", "Cu", "Cu", "Cu", "Cu", "Cu", "Cu", "Cu", "Cu", "Cu", "Cu", "Cu", "Cu", "Cu", "Cu", "Cu", "Cu", "Cu", "Cu", "Cu", "Cu", "Cu", "Cu", "Cu", "Cu", "Cu", "Cu", "Cu", "Cu", "Cu", "Cu", "Cu", "Cu", "Cu", "Cu", "Cu", "Cu", "Cu", "Cu"], "cell": [[7.1536, 0.0, 0.0], [0.0, 7.997968, -0.0], [1.758593, 0.866447, 18.300013]], "positions": [[3.562939, 0.94351, 14.136372], [5.345896, 2.512504, 15.267033], [3.558247, 4.099285, 15.811182], [3.557075, 1.659672, 16.693875], [5.344671, 3.305756, 17.542357], [7.162472, 0.019972, 0.011272], [1.796867, 1.599619, 0.7802], [3.584463, 3.245703, 1.628682], [3.583291, 0.806091, 2.511375], [1.795642, 2.392871, 3.055524], [1.790199, 7.960849, 4.186185], [5.35631, 2.478692, 12.999108], [3.5673, 4.066663, 12.468196], [3.568505, 1.630725, 11.571535], [5.35801, 3.269943, 10.727348], [1.781552, 0.850951, 9.980081], [3.570769, 2.452688, 9.161279], [5.359986, 4.054424, 8.342476], [1.783528, 1.635432, 7.595209], [3.573033, 3.27465, 6.751022], [3.574239, 0.838712, 5.854361], [1.785228, 2.426683, 5.32345], [5.351339, 4.942494, 14.136372], [7.134296, 6.511488, 15.267033], [5.346647, 8.098268, 15.811182], [5.345475, 5.658656, 16.693875], [7.133071, 7.30474, 17.542357], [1.797272, 4.018956, 0.011272], [3.585267, 5.598603, 0.7802], [5.372863, 7.244687, 1.628682], [5.371691, 4.805074, 2.511375], [3.584042, 6.391855, 3.055524], [3.578599, 3.961865, 4.186185], [7.14471, 6.477676, 12.999108], [5.3557, 8.065647, 12.468196], [5.356905, 5.629709, 11.571535], [7.14641, 7.268927, 10.727348], [3.569952, 4.849935, 9.980081], [5.359169, 6.451671, 9.161279], [7.148386, 8.053408, 8.342476], [3.571928, 5.634416, 7.595209], [5.361433, 7.273634, 6.751022], [5.362639, 4.837696, 5.854361], [3.573628, 6.425667, 5.32345], [7.139739, 0.94351, 14.136372], [1.769096, 2.512504, 15.267033], [7.135047, 4.099285, 15.811182], [7.133875, 1.659672, 16.693875], [1.767871, 3.305756, 17.542357], [3.585672, 0.019972, 0.011272], [5.373667, 1.599619, 0.7802], [7.161263, 3.245703, 1.628682], [7.160091, 0.806091, 2.511375], [5.372442, 2.392871, 3.055524], [5.366999, 7.960849, 4.186185], [1.77951, 2.478692, 12.999108], [7.1441, 4.066663, 12.468196], [7.145305, 1.630725, 11.571535], [1.78121, 3.269943, 10.727348], [5.358352, 0.850951, 9.980081], [7.147569, 2.452688, 9.161279], [1.783186, 4.054424, 8.342476], [5.360328, 1.635432, 7.595209], [7.149833, 3.27465, 6.751022], [7.151039, 0.838712, 5.854361], [5.362028, 2.426683, 5.32345], [1.774539, 4.942494, 14.136372], [3.557496, 6.511488, 15.267033], [1.769847, 8.098268, 15.811182], [1.768675, 5.658656, 16.693875], [3.556271, 7.30474, 17.542357], [5.374072, 4.018956, 0.011272], [7.162067, 5.598603, 0.7802], [1.796063, 7.244687, 1.628682], [1.794891, 4.805074, 2.511375], [7.160842, 6.391855, 3.055524], [7.155399, 3.961865, 4.186185], [3.56791, 6.477676, 12.999108], [1.7789, 8.065647, 12.468196], [1.780105, 5.629709, 11.571535], [3.56961, 7.268927, 10.727348], [7.146752, 4.849935, 9.980081], [1.782369, 6.451671, 9.161279], [3.571586, 8.053408, 8.342476], [7.148728, 5.634416, 7.595209], [1.784633, 7.273634, 6.751022], [1.785839, 4.837696, 5.854361], [7.150428, 6.425667, 5.32345]]}, "relaxed_by_dft_angstrom": {"symbols": ["Cu", "Cu", "Cu", "Cu", "Cu", "Cu", "Cu", "Cu", "Cu", "Cu", "Cu", "Cu", "Cu", "Cu", "Cu", "Cu", "Cu", "Cu", "Cu", "Cu", "Cu", "Cu", "Cu", "Cu", "Cu", "Cu", "Cu", "Cu", "Cu", "Cu", "Cu", "Cu", "Cu", "Cu", "Cu", "Cu", "Cu", "Cu", "Cu", "Cu", "Cu", "Cu", "Cu", "Cu", "Cu", "Cu", "Cu", "Cu", "Cu", "Cu", "Cu", "Cu", "Cu", "Cu", "Cu", "Cu", "Cu", "Cu", "Cu", "Cu", "Cu", "Cu", "Cu", "Cu", "Cu", "Cu", "Cu", "Cu", "Cu", "Cu", "Cu", "Cu", "Cu", "Cu", "Cu", "Cu", "Cu", "Cu", "Cu", "Cu", "Cu", "Cu", "Cu", "Cu", "Cu", "Cu", "Cu", "Cu"], "cell": [[7.1536, 0.0, 0.0], [0.0, 7.997968, 0.0], [1.758593, 0.866447, 18.300013]], "positions": [[3.562939, 0.94351, 14.136372], [5.345896, 2.512504, 15.267033], [3.558247, 4.099284, 15.811182], [3.557075, 1.659672, 16.693875], [5.344671, 3.305756, 17.542357], [7.162473, 0.019972, 0.011272], [1.796867, 1.599619, 0.7802], [3.584463, 3.245703, 1.628682], [3.583291, 0.806091, 2.511375], [1.795642, 2.392871, 3.055524], [1.790199, 7.960849, 4.186185], [5.35631, 2.478692, 12.999108], [3.5673, 4.066663, 12.468196], [3.568505, 1.630725, 11.571535], [5.35801, 3.269943, 10.727348], [1.781552, 0.850951, 9.980081], [3.570769, 2.452687, 9.161279], [5.359986, 4.054424, 8.342476], [1.783528, 1.635432, 7.595209], [3.573033, 3.27465, 6.751022], [3.574239, 0.838712, 5.854361], [1.785228, 2.426683, 5.32345], [5.351339, 4.942494, 14.136372], [7.134296, 6.511488, 15.267033], [5.346647, 8.098268, 15.811182], [5.345475, 5.658656, 16.693875], [7.133071, 7.30474, 17.542357], [1.797273, 4.018956, 0.011272], [3.585267, 5.598603, 0.7802], [5.372863, 7.244687, 1.628682], [5.371691, 4.805075, 2.511375], [3.584042, 6.391855, 3.055524], [3.578599, 3.961865, 4.186185], [7.14471, 6.477676, 12.999108], [5.3557, 8.065647, 12.468196], [5.356905, 5.629709, 11.571535], [7.14641, 7.268927, 10.727348], [3.569952, 4.849935, 9.980081], [5.359169, 6.451672, 9.161279], [7.148386, 8.053408, 8.342476], [3.571928, 5.634416, 7.595209], [5.361433, 7.273634, 6.751022], [5.362639, 4.837696, 5.854361], [3.573628, 6.425667, 5.32345], [7.139739, 0.94351, 14.136372], [1.769096, 2.512504, 15.267033], [7.135047, 4.099284, 15.811182], [7.133875, 1.659672, 16.693875], [1.767871, 3.305756, 17.542357], [3.585673, 0.019972, 0.011272], [5.373667, 1.599619, 0.7802], [7.161263, 3.245703, 1.628682], [7.160091, 0.806091, 2.511375], [5.372442, 2.392871, 3.055524], [5.366999, 7.960849, 4.186185], [1.77951, 2.478692, 12.999108], [7.1441, 4.066663, 12.468196], [7.145305, 1.630725, 11.571535], [1.78121, 3.269943, 10.727348], [5.358352, 0.850951, 9.980081], [7.147569, 2.452687, 9.161279], [1.783186, 4.054424, 8.342476], [5.360328, 1.635432, 7.595209], [7.149833, 3.27465, 6.751022], [7.151039, 0.838712, 5.854361], [5.362028, 2.426683, 5.32345], [1.774539, 4.942494, 14.136372], [3.557496, 6.511488, 15.267033], [1.769847, 8.098268, 15.811182], [1.768675, 5.658656, 16.693875], [3.556271, 7.30474, 17.542357], [5.374073, 4.018956, 0.011272], [7.162067, 5.598603, 0.7802], [1.796063, 7.244687, 1.628682], [1.794891, 4.805075, 2.511375], [7.160842, 6.391855, 3.055524], [7.155399, 3.961865, 4.186185], [3.56791, 6.477676, 12.999108], [1.7789, 8.065647, 12.468196], [1.780105, 5.629709, 11.571535], [3.56961, 7.268927, 10.727348], [7.146752, 4.849935, 9.980081], [1.782369, 6.451672, 9.161279], [3.571586, 8.053408, 8.342476], [7.148728, 5.634416, 7.595209], [1.784633, 7.273634, 6.751022], [1.785839, 4.837696, 5.854361], [7.150428, 6.425667, 5.32345]]}}, {"cell": "Σ5(210) tilt boundary with one Li", "site": "in place of one Cu, 0.3 Å from site 2, 15 neighbours at 2.45–3.30 Å and the next at 3.59", "energy_from_the_grain_eV": -0.238, "k_mesh": [5, 4, 2], "energy_eV": -577115.4134914369, "stress_GPa": [[1.355, 0.0, -0.0518], [0.0, 1.8657, -0.2913], [-0.0518, -0.2913, 0.2876]], "total_site_moment_bohr_magnetons": 0.0, "start_made_by": "relaxation in the learned potential PET-OMat", "start_angstrom": {"symbols": ["Cu", "Cu", "Cu", "Cu", "Cu", "Cu", "Cu", "Cu", "Cu", "Cu", "Cu", "Cu", "Cu", "Cu", "Cu", "Cu", "Cu", "Cu", "Cu", "Cu", "Cu", "Cu", "Cu", "Cu", "Cu", "Cu", "Cu", "Cu", "Cu", "Cu", "Cu", "Cu", "Cu", "Cu", "Cu", "Cu", "Cu", "Cu", "Cu", "Cu", "Cu", "Cu", "Cu", "Cu", "Cu", "Cu", "Cu", "Cu", "Cu", "Cu", "Cu", "Cu", "Cu", "Cu", "Cu", "Cu", "Cu", "Cu", "Cu", "Cu", "Cu", "Cu", "Cu", "Cu", "Cu", "Cu", "Cu", "Cu", "Cu", "Cu", "Cu", "Cu", "Cu", "Cu", "Cu", "Cu", "Cu", "Cu", "Cu", "Cu", "Cu", "Cu", "Cu", "Cu", "Cu", "Cu", "Li", "Cu"], "cell": [[7.1536, 0.0, 0.0], [0.0, 7.997968, 0.0], [1.758593, 0.866447, 18.300013]], "positions": [[3.564138, 0.940472, 14.141192], [5.34662, 2.439135, 15.276704], [3.558721, 4.025465, 15.803437], [3.557084, 1.580696, 16.70353], [5.34202, 3.220667, 17.548137], [7.163494, -0.071357, 0.020668], [1.796056, 1.50331, 0.79479], [3.58008, 3.142593, 1.6282], [3.571638, 0.699334, 2.507265], [1.794889, 2.291606, 3.082191], [1.78983, 7.897235, 4.203769], [5.356188, 2.542667, 13.009302], [3.566235, 4.131076, 12.463449], [3.567649, 1.700641, 11.579483], [5.357879, 3.343151, 10.73271], [1.781583, 0.930364, 9.987455], [3.568732, 2.540033, 9.167504], [5.359847, 4.14231, 8.345052], [1.783661, 1.742652, 7.602919], [3.572388, 3.371417, 6.750745], [3.55954, 0.942761, 5.862163], [1.785655, 2.530396, 5.337403], [5.351869, 4.938494, 14.143348], [7.133957, 6.440452, 15.286375], [5.346084, 8.025148, 15.809658], [5.344596, 5.58169, 16.708369], [7.132862, 7.222975, 17.562381], [1.796845, 3.930275, 0.016553], [3.580449, 5.510331, 0.801673], [5.372192, 7.149154, 1.656827], [5.371061, 4.709052, 2.47443], [3.583082, 6.273906, 3.104386], [3.638675, 3.871636, 4.146285], [7.144241, 6.540179, 13.018373], [5.355367, 8.129563, 12.463924], [5.356995, 5.696599, 11.585488], [7.151823, 7.34042, 10.743391], [3.568649, 4.927308, 9.98503], [5.359007, 6.534037, 9.191218], [7.159613, 8.139958, 8.359753], [3.576206, 5.72048, 7.603293], [5.362237, 7.380504, 6.81149], [5.362594, 4.908083, 5.833154], [3.637613, 6.565763, 5.360485], [7.138765, 0.94086, 14.141377], [1.769577, 2.438681, 15.27808], [7.135168, 4.025394, 15.805953], [7.134072, 1.578381, 16.701731], [1.769961, 3.221103, 17.548447], [3.58415, -0.071027, 0.021292], [5.373421, 1.503245, 0.783389], [7.164311, 3.142664, 1.628708], [7.170045, 0.699533, 2.507473], [5.371326, 2.282308, 3.057392], [5.367175, 7.9908, 4.183755], [1.779291, 2.542552, 13.011869], [7.144899, 4.131046, 12.463258], [7.145948, 1.700875, 11.579177], [1.780873, 3.34357, 10.73623], [5.358438, 0.92798, 9.989506], [7.149556, 2.540027, 9.167153], [1.783771, 4.148959, 8.332607], [5.360663, 1.723186, 7.617629], [7.15132, 3.372084, 6.750854], [7.16637, 0.94174, 5.861518], [5.363447, 2.480571, 5.338519], [1.773735, 4.939954, 14.143836], [3.558533, 6.439561, 15.28396], [1.77061, 8.02413, 15.807427], [1.769569, 5.582047, 16.707853], [3.556015, 7.223373, 17.558509], [5.373853, 3.929418, 0.011021], [7.165856, 5.510236, 0.801638], [1.795264, 7.137137, 1.65547], [1.794181, 4.695507, 2.528459], [7.160019, 6.273735, 3.104318], [7.095487, 3.872079, 4.147156], [3.567705, 6.539874, 13.01679], [1.778623, 8.130343, 12.469028], [1.779614, 5.698711, 11.582866], [3.563734, 7.340574, 10.742904], [7.14787, 4.927084, 9.984938], [1.782425, 6.52586, 9.16413], [3.56077, 8.139941, 8.359315], [7.14462, 5.720541, 7.603926], [1.784792, 7.360349, 6.763883], [1.78779, 4.992437, 5.584104], [7.088624, 6.563592, 5.360305]]}, "relaxed_by_dft_angstrom": {"symbols": ["Cu", "Cu", "Cu", "Cu", "Cu", "Cu", "Cu", "Cu", "Cu", "Cu", "Cu", "Cu", "Cu", "Cu", "Cu", "Cu", "Cu", "Cu", "Cu", "Cu", "Cu", "Cu", "Cu", "Cu", "Cu", "Cu", "Cu", "Cu", "Cu", "Cu", "Cu", "Cu", "Cu", "Cu", "Cu", "Cu", "Cu", "Cu", "Cu", "Cu", "Cu", "Cu", "Cu", "Cu", "Cu", "Cu", "Cu", "Cu", "Cu", "Cu", "Cu", "Cu", "Cu", "Cu", "Cu", "Cu", "Cu", "Cu", "Cu", "Cu", "Cu", "Cu", "Cu", "Cu", "Cu", "Cu", "Cu", "Cu", "Cu", "Cu", "Cu", "Cu", "Cu", "Cu", "Cu", "Cu", "Cu", "Cu", "Cu", "Cu", "Cu", "Cu", "Cu", "Cu", "Cu", "Cu", "Li", "Cu"], "cell": [[7.1536, 0.0, 0.0], [0.0, 7.997968, 0.0], [1.758593, 0.866447, 18.300013]], "positions": [[3.563987, 0.930484, 14.140542], [5.347424, 2.431936, 15.27346], [3.558731, 4.02002, 15.81396], [3.557401, 1.577582, 16.701247], [5.34197, 3.217903, 17.544797], [7.16396, -0.071069, 0.021827], [1.796088, 1.506907, 0.792801], [3.580905, 3.14536, 1.624567], [3.570292, 0.707767, 2.495059], [1.794823, 2.303104, 3.080769], [1.789511, 7.906197, 4.206684], [5.356309, 2.53826, 13.009983], [3.566845, 4.126311, 12.452297], [3.568732, 1.698721, 11.582098], [5.357804, 3.340649, 10.731241], [1.781463, 0.930603, 9.992291], [3.568134, 2.540567, 9.168336], [5.359974, 4.144174, 8.344793], [1.78396, 1.744858, 7.605972], [3.571389, 3.371812, 6.749179], [3.563566, 0.945456, 5.882174], [1.785531, 2.519051, 5.334231], [5.352009, 4.930332, 14.140727], [7.134951, 6.435502, 15.285016], [5.346686, 8.019086, 15.823325], [5.344864, 5.579132, 16.705507], [7.13314, 7.221326, 17.562378], [1.796983, 3.930804, 0.013338], [3.580679, 5.514936, 0.800493], [5.37222, 7.152779, 1.660082], [5.37086, 4.717953, 2.460421], [3.580401, 6.281302, 3.109448], [3.645255, 3.870478, 4.13693], [7.144411, 6.534218, 13.020564], [5.355681, 8.123904, 12.456044], [5.357596, 5.694771, 11.587815], [7.15196, 7.336987, 10.745022], [3.568414, 4.9273, 9.987248], [5.359218, 6.533808, 9.194153], [7.161587, 8.140642, 8.363834], [3.578126, 5.723627, 7.60502], [5.36204, 7.384844, 6.82201], [5.362681, 4.907636, 5.846145], [3.650854, 6.576914, 5.362658], [7.138565, 0.931136, 14.140318], [1.769126, 2.432496, 15.275111], [7.135209, 4.020034, 15.816441], [7.134049, 1.575656, 16.700849], [1.770492, 3.218135, 17.545644], [3.583299, -0.071109, 0.021501], [5.373084, 1.506065, 0.781122], [7.163207, 3.145374, 1.625341], [7.171019, 0.70807, 2.496414], [5.370361, 2.289179, 3.055405], [5.365974, 8.001953, 4.180929], [1.779761, 2.537566, 13.012412], [7.144833, 4.125998, 12.453007], [7.145293, 1.698673, 11.582401], [1.781331, 3.340564, 10.736479], [5.358667, 0.927556, 9.990591], [7.150483, 2.540364, 9.168506], [1.783575, 4.150025, 8.335263], [5.360662, 1.728558, 7.620216], [7.152061, 3.371812, 6.749802], [7.161666, 0.945031, 5.882728], [5.363141, 2.479136, 5.336244], [1.774114, 4.932027, 14.141622], [3.558214, 6.435187, 15.282353], [1.770268, 8.019237, 15.822401], [1.769786, 5.578655, 16.706238], [3.555945, 7.220642, 17.55848], [5.373701, 3.929696, 0.008598], [7.165058, 5.514937, 0.80102], [1.794988, 7.140459, 1.658335], [1.794069, 4.703437, 2.509888], [7.162002, 6.280956, 3.109878], [7.088169, 3.870004, 4.136864], [3.568391, 6.533588, 13.018528], [1.778815, 8.125242, 12.459745], [1.779639, 5.697226, 11.586176], [3.564014, 7.336987, 10.744259], [7.14854, 4.926912, 9.986962], [1.782554, 6.525711, 9.163949], [3.558844, 8.140831, 8.363274], [7.142954, 5.723676, 7.605032], [1.784828, 7.364785, 6.761222], [1.786897, 5.000139, 5.571177], [7.075115, 6.576107, 5.362493]]}}, {"cell": "Σ5(210) tilt boundary with one Li", "site": "in place of one Cu, 0.0 Å from site 3, 12 neighbours at 2.64–2.77 Å and the next at 3.48", "energy_from_the_grain_eV": -0.216, "k_mesh": [5, 4, 2], "energy_eV": -577115.3851156984, "stress_GPa": [[1.3342, 0.0018, -0.0523], [0.0018, 1.8691, 0.0163], [-0.0523, 0.0163, -0.2011]], "total_site_moment_bohr_magnetons": 0.0, "start_made_by": "relaxation in the learned potential PET-OMat", "start_angstrom": {"symbols": ["Cu", "Cu", "Cu", "Cu", "Cu", "Cu", "Cu", "Cu", "Cu", "Cu", "Cu", "Cu", "Cu", "Cu", "Cu", "Cu", "Cu", "Cu", "Cu", "Cu", "Cu", "Cu", "Cu", "Cu", "Cu", "Cu", "Cu", "Cu", "Cu", "Cu", "Cu", "Cu", "Cu", "Cu", "Cu", "Cu", "Cu", "Cu", "Cu", "Cu", "Cu", "Cu", "Cu", "Cu", "Cu", "Cu", "Cu", "Cu", "Cu", "Cu", "Cu", "Cu", "Cu", "Cu", "Cu", "Cu", "Cu", "Cu", "Cu", "Cu", "Cu", "Cu", "Cu", "Cu", "Cu", "Cu", "Cu", "Cu", "Cu", "Cu", "Cu", "Cu", "Cu", "Cu", "Cu", "Cu", "Li", "Cu", "Cu", "Cu", "Cu", "Cu", "Cu", "Cu", "Cu", "Cu", "Cu", "Cu"], "cell": [[7.1536, 0.0, 0.0], [0.0, 7.997968, 0.0], [1.758593, 0.866447, 18.300013]], "positions": [[3.564346, 0.942861, 14.141253], [5.3468, 2.505377, 15.271587], [3.558288, 4.093756, 15.804725], [3.555156, 1.656747, 16.695004], [5.345197, 3.303017, 17.53865], [7.162887, 0.020962, 0.020122], [1.795601, 1.600016, 0.778986], [3.584927, 3.252365, 1.608229], [3.583166, 0.782144, 2.488917], [1.838111, 2.390106, 3.054647], [1.798157, 7.970591, 4.191593], [5.355089, 2.482386, 13.007051], [3.567032, 4.070383, 12.476996], [3.56842, 1.632634, 11.581525], [5.357548, 3.274019, 10.740959], [1.780299, 0.854852, 9.993068], [3.570378, 2.455902, 9.177718], [5.361411, 4.057766, 8.365244], [1.781061, 1.641146, 7.609453], [3.572648, 3.284906, 6.783636], [3.574141, 0.819248, 5.885947], [1.826536, 2.42732, 5.33714], [5.351589, 4.942965, 14.139766], [7.135091, 6.508739, 15.27085], [5.346449, 8.093405, 15.814935], [5.34592, 5.655843, 16.690565], [7.141766, 7.305068, 17.543126], [1.796115, 4.01571, -0.002274], [3.585557, 5.609585, 0.762537], [5.375361, 7.247636, 1.628512], [5.365694, 4.809573, 2.467625], [3.584257, 6.38338, 3.057692], [3.578506, 3.988029, 4.192], [7.143779, 6.481735, 13.005027], [5.354495, 8.068689, 12.477731], [5.357264, 5.634171, 11.579597], [7.145961, 7.274734, 10.736723], [3.569674, 4.855451, 9.994445], [5.364491, 6.458324, 9.172409], [7.148075, 8.059472, 8.347377], [3.571646, 5.65127, 7.622767], [5.362639, 7.281663, 6.762168], [5.354524, 4.848214, 5.908714], [3.572879, 6.420994, 5.330225], [7.139144, 0.9421, 14.142694], [1.769429, 2.50533, 15.26621], [7.135892, 4.094267, 15.804505], [7.136605, 1.656343, 16.694935], [1.768003, 3.300536, 17.532121], [3.586107, 0.020433, 0.005305], [5.37544, 1.59974, 0.779172], [7.161356, 3.231072, 1.617146], [7.16028, 0.843455, 2.534648], [5.329948, 2.389357, 3.054899], [5.35916, 7.969524, 4.191724], [1.779827, 2.482157, 13.00359], [7.143808, 4.069994, 12.477166], [7.144458, 1.631756, 11.586095], [1.780396, 3.274435, 10.739469], [5.358834, 0.854669, 9.992827], [7.146837, 2.452341, 9.184866], [1.780654, 4.05824, 8.364965], [5.361996, 1.640798, 7.609187], [7.149321, 3.265711, 6.774322], [7.150788, 0.879342, 5.843393], [5.320803, 2.427734, 5.337221], [1.774758, 4.943664, 14.139005], [3.557415, 6.507907, 15.270455], [1.770613, 8.094538, 15.810971], [1.768941, 5.656432, 16.693965], [3.548398, 7.305139, 17.542831], [5.375965, 4.015781, -0.001875], [7.162265, 5.590571, 0.792071], [1.794019, 7.247772, 1.628209], [1.801914, 4.809761, 2.46661], [7.161017, 6.425661, 3.054124], [7.156445, 3.936674, 4.191687], [3.567651, 6.480756, 13.004418], [1.779284, 8.068365, 12.478316], [1.778823, 5.63388, 11.579862], [3.568986, 7.272745, 10.735687], [7.146079, 4.855446, 9.990648], [1.776101, 6.458228, 9.172441], [3.57119, 8.061447, 8.35848], [7.148114, 5.633763, 7.595126], [1.782576, 7.282184, 6.762152], [1.792991, 4.847712, 5.910019], [7.150637, 6.462765, 5.335087]]}, "relaxed_by_dft_angstrom": {"symbols": ["Cu", "Cu", "Cu", "Cu", "Cu", "Cu", "Cu", "Cu", "Cu", "Cu", "Cu", "Cu", "Cu", "Cu", "Cu", "Cu", "Cu", "Cu", "Cu", "Cu", "Cu", "Cu", "Cu", "Cu", "Cu", "Cu", "Cu", "Cu", "Cu", "Cu", "Cu", "Cu", "Cu", "Cu", "Cu", "Cu", "Cu", "Cu", "Cu", "Cu", "Cu", "Cu", "Cu", "Cu", "Cu", "Cu", "Cu", "Cu", "Cu", "Cu", "Cu", "Cu", "Cu", "Cu", "Cu", "Cu", "Cu", "Cu", "Cu", "Cu", "Cu", "Cu", "Cu", "Cu", "Cu", "Cu", "Cu", "Cu", "Cu", "Cu", "Cu", "Cu", "Cu", "Cu", "Cu", "Cu", "Li", "Cu", "Cu", "Cu", "Cu", "Cu", "Cu", "Cu", "Cu", "Cu", "Cu", "Cu"], "cell": [[7.1536, 0.0, 0.0], [0.0, 7.997968, 0.0], [1.758593, 0.866447, 18.300013]], "positions": [[3.564495, 0.932786, 14.140583], [5.347078, 2.496663, 15.269122], [3.558704, 4.08673, 15.815783], [3.555274, 1.652958, 16.692825], [5.34521, 3.29964, 17.536713], [7.162716, 0.022336, 0.020882], [1.7955, 1.60345, 0.777577], [3.584276, 3.257538, 1.603871], [3.582819, 0.788727, 2.474161], [1.844814, 2.398542, 3.054825], [1.798509, 7.979503, 4.191984], [5.355147, 2.477731, 13.008543], [3.567428, 4.06564, 12.466825], [3.568999, 1.631057, 11.584566], [5.35777, 3.270895, 10.741786], [1.780248, 0.854039, 9.995271], [3.570538, 2.455922, 9.179041], [5.362508, 4.058126, 8.367779], [1.782132, 1.643198, 7.611826], [3.572705, 3.287831, 6.785773], [3.573714, 0.818759, 5.90083], [1.833665, 2.427211, 5.337978], [5.35169, 4.933428, 14.138941], [7.135863, 6.500103, 15.267608], [5.347523, 8.085531, 15.826585], [5.346411, 5.652514, 16.688172], [7.142196, 7.301807, 17.54122], [1.795641, 4.015739, -0.006328], [3.585209, 5.614583, 0.760146], [5.375373, 7.25218, 1.62764], [5.363273, 4.818547, 2.447783], [3.583634, 6.392788, 3.058387], [3.578287, 4.000063, 4.19197], [7.144628, 6.477473, 13.005319], [5.354665, 8.063824, 12.467775], [5.357129, 5.632441, 11.582903], [7.1459, 7.272905, 10.736335], [3.569818, 4.854912, 9.99604], [5.36525, 6.458463, 9.173561], [7.148041, 8.06066, 8.345415], [3.571813, 5.655262, 7.625055], [5.363278, 7.282759, 6.761306], [5.352416, 4.850004, 5.927279], [3.57339, 6.421923, 5.329231], [7.138814, 0.933142, 14.141488], [1.770321, 2.497582, 15.263443], [7.136145, 4.086402, 15.815425], [7.137099, 1.653008, 16.693148], [1.768677, 3.296632, 17.530426], [3.585898, 0.021453, 0.004858], [5.374918, 1.604082, 0.777761], [7.161139, 3.235107, 1.615782], [7.159493, 0.85572, 2.523925], [5.321657, 2.398591, 3.055139], [5.35783, 7.980119, 4.192016], [1.779797, 2.477604, 13.004418], [7.143748, 4.065622, 12.466626], [7.144216, 1.630331, 11.588908], [1.780439, 3.271087, 10.7399], [5.358893, 0.853528, 9.995116], [7.147128, 2.451749, 9.18588], [1.78005, 4.058312, 8.367386], [5.361417, 1.642817, 7.611839], [7.149465, 3.265566, 6.774681], [7.151109, 0.884246, 5.854062], [5.31365, 2.427043, 5.338202], [1.774611, 4.934082, 14.139021], [3.558341, 6.500262, 15.267837], [1.770702, 8.088121, 15.823628], [1.769353, 5.653246, 16.691098], [3.548213, 7.302109, 17.541398], [5.376271, 4.015818, -0.006496], [7.161962, 5.594262, 0.791088], [1.793208, 7.251916, 1.627644], [1.803372, 4.818791, 2.448916], [7.160095, 6.439047, 3.054747], [7.154885, 3.944908, 4.193869], [3.567117, 6.476816, 13.005533], [1.779512, 8.06404, 12.467095], [1.779352, 5.631314, 11.582744], [3.568998, 7.26946, 10.735853], [7.146021, 4.855446, 9.994147], [1.775778, 6.458304, 9.173749], [3.571269, 8.061724, 8.358447], [7.1486, 5.635907, 7.596609], [1.781966, 7.282984, 6.761647], [1.794704, 4.850118, 5.927283], [7.15029, 6.468069, 5.334545]]}}, {"cell": "Σ5(210) tilt boundary with one Li", "site": "in place of one Cu, 0.1 Å from site 1, with like sites only 2.27 Å apart, 10 neighbours at 2.22–2.72 Å and the next at 3.42", "energy_from_the_grain_eV": -0.069, "k_mesh": [5, 4, 2], "energy_eV": -577115.2443163024, "stress_GPa": [[1.7246, 0.0018, -0.0523], [0.0018, 2.0457, -0.105], [-0.0523, -0.105, 0.3868]], "total_site_moment_bohr_magnetons": 0.0, "start_made_by": "relaxation in the learned potential PET-OMat", "start_angstrom": {"symbols": ["Cu", "Cu", "Cu", "Cu", "Cu", "Cu", "Cu", "Cu", "Cu", "Cu", "Cu", "Cu", "Cu", "Cu", "Cu", "Cu", "Cu", "Cu", "Cu", "Cu", "Cu", "Cu", "Cu", "Li", "Cu", "Cu", "Cu", "Cu", "Cu", "Cu", "Cu", "Cu", "Cu", "Cu", "Cu", "Cu", "Cu", "Cu", "Cu", "Cu", "Cu", "Cu", "Cu", "Cu", "Cu", "Cu", "Cu", "Cu", "Cu", "Cu", "Cu", "Cu", "Cu", "Cu", "Cu", "Cu", "Cu", "Cu", "Cu", "Cu", "Cu", "Cu", "Cu", "Cu", "Cu", "Cu", "Cu", "Cu", "Cu", "Cu", "Cu", "Cu", "Cu", "Cu", "Cu", "Cu", "Cu", "Cu", "Cu", "Cu", "Cu", "Cu", "Cu", "Cu", "Cu", "Cu", "Cu", "Cu"], "cell": [[7.1536, 0.0, 0.0], [0.0, 7.997968, 0.0], [1.758593, 0.866447, 18.300013]], "positions": [[3.562451, 0.937367, 14.145715], [5.335155, 2.549035, 15.268724], [3.559058, 4.135583, 15.848234], [3.558599, 1.711447, 16.716606], [5.354811, 3.342363, 17.545063], [7.159484, 0.050741, 0.017568], [1.798248, 1.63147, 0.786782], [3.590851, 3.273976, 1.632381], [3.58274, 0.83152, 2.520202], [1.795583, 2.421295, 3.059217], [1.789986, 7.964482, 4.19227], [5.331606, 2.453355, 12.998095], [3.566868, 4.043196, 12.432003], [3.567774, 1.587896, 11.574395], [5.361798, 3.24661, 10.729746], [1.778191, 0.825534, 9.994712], [3.569878, 2.429935, 9.169728], [5.360212, 4.035453, 8.348333], [1.783076, 1.61545, 7.603978], [3.571589, 3.257196, 6.75799], [3.57298, 0.822343, 5.867377], [1.784547, 2.410236, 5.32839], [5.310386, 4.913928, 14.133413], [7.138214, 6.584797, 15.228364], [5.330906, 8.144561, 15.83325], [5.357229, 5.69405, 16.683315], [7.133648, 7.329391, 17.520223], [1.798558, 4.049234, 0.02894], [3.592065, 5.6291, 0.775023], [5.373213, 7.274161, 1.634514], [5.372346, 4.829657, 2.511475], [3.584436, 6.414943, 3.054713], [3.579845, 3.968171, 4.191037], [7.143663, 6.414881, 13.016466], [5.378817, 8.033618, 12.512414], [5.357501, 5.605423, 11.58163], [7.145347, 7.250195, 10.747522], [3.569166, 4.830201, 9.979224], [5.361829, 6.43039, 9.171988], [7.147605, 8.031689, 8.354205], [3.570981, 5.618238, 7.599691], [5.360405, 7.255496, 6.75891], [5.360805, 4.822105, 5.864312], [3.573061, 6.411811, 5.324601], [7.140905, 1.032009, 14.143839], [1.781992, 2.549638, 15.268865], [7.136141, 4.132453, 15.787393], [7.134496, 1.676369, 16.686666], [1.759907, 3.341616, 17.545359], [3.590458, 0.05054, 0.016801], [5.374096, 1.631207, 0.782507], [7.156227, 3.274344, 1.631779], [7.161648, 0.831553, 2.518719], [5.373104, 2.416649, 3.061686], [5.367464, 7.96775, 4.194176], [1.80169, 2.453482, 12.998081], [7.142519, 4.03008, 12.515805], [7.144248, 1.615701, 11.581746], [1.775916, 3.246617, 10.730231], [5.360105, 0.825475, 9.994742], [7.146869, 2.43067, 9.166422], [1.7816, 4.034836, 8.348488], [5.359273, 1.615726, 7.604827], [7.149225, 3.257019, 6.756098], [7.150101, 0.822377, 5.867386], [5.360345, 2.410632, 5.330056], [1.817026, 4.911991, 14.132691], [3.557289, 6.53961, 15.271161], [1.787825, 8.146585, 15.836524], [1.759405, 5.693426, 16.685931], [3.5575, 7.334498, 17.545099], [5.374923, 4.056424, -0.009193], [7.156982, 5.629743, 0.775587], [1.796826, 7.270815, 1.62859], [1.795099, 4.830869, 2.514807], [7.161127, 6.415526, 3.055291], [7.154507, 3.96826, 4.191281], [3.567077, 6.458771, 13.004128], [1.754603, 8.0335, 12.51048], [1.777871, 5.605813, 11.581627], [3.568967, 7.243406, 10.7379], [7.146307, 4.828297, 9.991946], [1.778189, 6.430534, 9.172209], [3.570617, 8.032261, 8.355085], [7.148582, 5.615566, 7.599751], [1.78354, 7.254992, 6.758728], [1.785476, 4.822335, 5.862287], [7.148638, 6.411158, 5.325348]]}, "relaxed_by_dft_angstrom": {"symbols": ["Cu", "Cu", "Cu", "Cu", "Cu", "Cu", "Cu", "Cu", "Cu", "Cu", "Cu", "Cu", "Cu", "Cu", "Cu", "Cu", "Cu", "Cu", "Cu", "Cu", "Cu", "Cu", "Cu", "Li", "Cu", "Cu", "Cu", "Cu", "Cu", "Cu", "Cu", "Cu", "Cu", "Cu", "Cu", "Cu", "Cu", "Cu", "Cu", "Cu", "Cu", "Cu", "Cu", "Cu", "Cu", "Cu", "Cu", "Cu", "Cu", "Cu", "Cu", "Cu", "Cu", "Cu", "Cu", "Cu", "Cu", "Cu", "Cu", "Cu", "Cu", "Cu", "Cu", "Cu", "Cu", "Cu", "Cu", "Cu", "Cu", "Cu", "Cu", "Cu", "Cu", "Cu", "Cu", "Cu", "Cu", "Cu", "Cu", "Cu", "Cu", "Cu", "Cu", "Cu", "Cu", "Cu", "Cu", "Cu"], "cell": [[7.1536, 0.0, 0.0], [0.0, 7.997968, 0.0], [1.758593, 0.866447, 18.300013]], "positions": [[3.563972, 0.932265, 14.147487], [5.336761, 2.541776, 15.266906], [3.559517, 4.128814, 15.856279], [3.557924, 1.711887, 16.719241], [5.353201, 3.338128, 17.546765], [7.15854, 0.050597, 0.020041], [1.797102, 1.633768, 0.78933], [3.590238, 3.277984, 1.633693], [3.582378, 0.83973, 2.507076], [1.795505, 2.431282, 3.062399], [1.789827, 7.976911, 4.193321], [5.333595, 2.450238, 12.998136], [3.566826, 4.037652, 12.421267], [3.567608, 1.587232, 11.575696], [5.36116, 3.242614, 10.727195], [1.778988, 0.824041, 9.994758], [3.570193, 2.42981, 9.168523], [5.359847, 4.035532, 8.345354], [1.783592, 1.618186, 7.604442], [3.572255, 3.25878, 6.755114], [3.573401, 0.82564, 5.878805], [1.784931, 2.413432, 5.328203], [5.31331, 4.89597, 14.130458], [7.133794, 6.578517, 15.219202], [5.324151, 8.143857, 15.855695], [5.354984, 5.689903, 16.686756], [7.134361, 7.324256, 17.522047], [1.797517, 4.048234, 0.029463], [3.591148, 5.632526, 0.776992], [5.373453, 7.277382, 1.636476], [5.371588, 4.837073, 2.501997], [3.583868, 6.424304, 3.056804], [3.5785, 3.979552, 4.192467], [7.144077, 6.411367, 13.002532], [5.376609, 8.029301, 12.500311], [5.355535, 5.602433, 11.580338], [7.145465, 7.247532, 10.741106], [3.569415, 4.829505, 9.97843], [5.360973, 6.430666, 9.170776], [7.147891, 8.032732, 8.350991], [3.571613, 5.621441, 7.599135], [5.360974, 7.257183, 6.755673], [5.361752, 4.826206, 5.873888], [3.572886, 6.41451, 5.323076], [7.139979, 1.024935, 14.142782], [1.781555, 2.542221, 15.267073], [7.136171, 4.12183, 15.812604], [7.135278, 1.672148, 16.686732], [1.76096, 3.338344, 17.546906], [3.590659, 0.050601, 0.020466], [5.373825, 1.633768, 0.783862], [7.155558, 3.278179, 1.634536], [7.161098, 0.83991, 2.508091], [5.37176, 2.424019, 3.064499], [5.366353, 7.976162, 4.19498], [1.800775, 2.450429, 12.998622], [7.143709, 4.026227, 12.493467], [7.144937, 1.611648, 11.583011], [1.776635, 3.242612, 10.727539], [5.359613, 0.824307, 9.994652], [7.147102, 2.429889, 9.165212], [1.78197, 4.035462, 8.345596], [5.359352, 1.618063, 7.60435], [7.149565, 3.259367, 6.754595], [7.150681, 0.825757, 5.878237], [5.361616, 2.414674, 5.329337], [1.813741, 4.897392, 14.130423], [3.559335, 6.530773, 15.270691], [1.793702, 8.143496, 15.852691], [1.761063, 5.690511, 16.686135], [3.556797, 7.331037, 17.546626], [5.374876, 4.056238, -0.004133], [7.156965, 5.632407, 0.777758], [1.795673, 7.274953, 1.631436], [1.79502, 4.839494, 2.501347], [7.160377, 6.423684, 3.058316], [7.154826, 3.979802, 4.192509], [3.567661, 6.45128, 13.007194], [1.75743, 8.029306, 12.501656], [1.780512, 5.602988, 11.580252], [3.569155, 7.241512, 10.738541], [7.146277, 4.826929, 9.989593], [1.779276, 6.430596, 9.170789], [3.570811, 8.032195, 8.352805], [7.148077, 5.619717, 7.599908], [1.783994, 7.257648, 6.75574], [1.785822, 4.825749, 5.875202], [7.150452, 6.414637, 5.324398]]}}, {"cell": "Σ5(210) tilt boundary with one Li", "site": "interstitial, 11 neighbours at 2.20–2.96 Å and the next at 3.47", "energy_from_the_grain_eV": 0.11, "k_mesh": [5, 4, 2], "energy_eV": -583746.259254432, "stress_GPa": [[0.5107, 0.0031, -0.0623], [0.0031, 1.1206, 0.0082], [-0.0623, 0.0082, -1.1092]], "total_site_moment_bohr_magnetons": 0.0, "start_made_by": "relaxation in the learned potential PET-OMat", "start_angstrom": {"symbols": ["Cu", "Cu", "Cu", "Cu", "Cu", "Cu", "Cu", "Cu", "Cu", "Cu", "Cu", "Cu", "Cu", "Cu", "Cu", "Cu", "Cu", "Cu", "Cu", "Cu", "Cu", "Cu", "Cu", "Cu", "Cu", "Cu", "Cu", "Cu", "Cu", "Cu", "Cu", "Cu", "Cu", "Cu", "Cu", "Cu", "Cu", "Cu", "Cu", "Cu", "Cu", "Cu", "Cu", "Cu", "Cu", "Cu", "Cu", "Cu", "Cu", "Cu", "Cu", "Cu", "Cu", "Cu", "Cu", "Cu", "Cu", "Cu", "Cu", "Cu", "Cu", "Cu", "Cu", "Cu", "Cu", "Cu", "Cu", "Cu", "Cu", "Cu", "Cu", "Cu", "Cu", "Cu", "Cu", "Cu", "Cu", "Cu", "Cu", "Cu", "Cu", "Cu", "Cu", "Cu", "Cu", "Cu", "Cu", "Cu", "Li"], "cell": [[7.1536, 0.0, 0.0], [0.0, 7.997968, 0.0], [1.758593, 0.866447, 18.300013]], "positions": [[3.555058, 0.925905, 14.143784], [5.334743, 2.487296, 15.272701], [3.551468, 4.080792, 15.777638], [3.549269, 1.646913, 16.694044], [5.334363, 3.289772, 17.521478], [7.137292, 0.020855, 0.005672], [1.789472, 1.606571, 0.766466], [3.559187, 3.225004, 1.586528], [3.583457, 0.826308, 2.502452], [1.788609, 2.391116, 3.059874], [1.784084, 8.023418, 4.195502], [5.349087, 2.4573, 13.020189], [3.561178, 4.050499, 12.494576], [3.561141, 1.614502, 11.59508], [5.351206, 3.254798, 10.777676], [1.774111, 0.843825, 10.002049], [3.562087, 2.441559, 9.200947], [5.352361, 4.029848, 8.451437], [1.776465, 1.645582, 7.625121], [3.547616, 3.260949, 6.804175], [3.571798, 0.86393, 5.880539], [1.778379, 2.430767, 5.332996], [5.340174, 4.938415, 14.129587], [7.12778, 6.501363, 15.270505], [5.34338, 8.08334, 15.811598], [5.331454, 5.642517, 16.662], [7.126068, 7.295573, 17.549363], [1.790231, 4.007559, -0.037276], [3.552099, 5.598393, 0.740827], [5.365764, 7.23095, 1.676267], [5.366414, 4.762452, 2.213829], [3.460956, 6.415207, 3.028665], [3.557734, 3.987836, 4.189263], [7.135389, 6.468452, 13.006551], [5.349239, 8.052152, 12.483054], [5.352427, 5.620862, 11.581353], [7.13324, 7.264014, 10.740683], [3.559384, 4.843841, 10.021381], [5.352854, 6.448693, 9.168096], [7.124768, 8.060691, 8.362535], [3.540884, 5.642552, 7.643146], [5.354973, 7.269809, 6.723317], [5.353091, 4.804559, 6.149782], [3.477442, 6.451485, 5.354729], [7.134636, 0.92874, 14.144649], [1.767482, 2.487072, 15.265363], [7.129076, 4.074623, 15.750837], [7.128347, 1.651421, 16.69035], [1.764776, 3.288834, 17.518122], [3.597162, 0.021186, 0.00492], [5.367105, 1.598083, 0.785776], [7.172632, 3.223808, 1.585354], [7.145178, 0.825873, 2.504933], [5.364854, 2.463065, 3.053131], [5.359409, 8.147755, 4.200468], [1.772174, 2.462453, 13.009716], [7.135769, 4.052128, 12.501042], [7.138408, 1.615735, 11.594602], [1.77344, 3.259043, 10.7574], [5.352079, 0.849229, 10.000139], [7.141948, 2.441579, 9.19996], [1.77614, 4.051942, 8.395161], [5.353771, 1.641342, 7.604229], [7.160555, 3.262082, 6.803336], [7.139778, 0.864686, 5.880925], [5.355129, 2.495348, 5.337265], [1.772632, 4.939051, 14.129861], [3.551038, 6.504679, 15.251432], [1.759897, 8.083025, 15.812417], [1.769566, 5.642871, 16.661918], [3.549851, 7.304749, 17.512094], [5.368094, 3.984913, -0.102494], [7.181624, 5.598526, 0.740801], [1.788477, 7.284196, 1.555915], [1.787988, 4.767477, 2.451945], [7.268174, 6.413688, 3.029928], [7.163068, 3.986777, 4.187253], [3.562706, 6.466514, 12.992759], [1.771179, 8.050838, 12.481836], [1.770251, 5.61944, 11.591105], [3.568752, 7.26529, 10.735455], [7.143074, 4.842744, 10.020282], [1.774564, 6.456286, 9.200611], [3.582168, 8.061653, 8.361701], [7.165342, 5.642347, 7.641961], [1.778866, 7.310336, 6.824488], [1.778754, 4.81489, 5.913486], [7.236123, 6.453918, 5.35579], [5.361268, 5.765479, 4.169931]]}, "relaxed_by_dft_angstrom": {"symbols": ["Cu", "Cu", "Cu", "Cu", "Cu", "Cu", "Cu", "Cu", "Cu", "Cu", "Cu", "Cu", "Cu", "Cu", "Cu", "Cu", "Cu", "Cu", "Cu", "Cu", "Cu", "Cu", "Cu", "Cu", "Cu", "Cu", "Cu", "Cu", "Cu", "Cu", "Cu", "Cu", "Cu", "Cu", "Cu", "Cu", "Cu", "Cu", "Cu", "Cu", "Cu", "Cu", "Cu", "Cu", "Cu", "Cu", "Cu", "Cu", "Cu", "Cu", "Cu", "Cu", "Cu", "Cu", "Cu", "Cu", "Cu", "Cu", "Cu", "Cu", "Cu", "Cu", "Cu", "Cu", "Cu", "Cu", "Cu", "Cu", "Cu", "Cu", "Cu", "Cu", "Cu", "Cu", "Cu", "Cu", "Cu", "Cu", "Cu", "Cu", "Cu", "Cu", "Cu", "Cu", "Cu", "Cu", "Cu", "Cu", "Li"], "cell": [[7.1536, 0.0, 0.0], [0.0, 7.997968, 0.0], [1.758593, 0.866447, 18.300013]], "positions": [[3.555058, 0.925905, 14.143784], [5.334743, 2.487296, 15.272701], [3.551468, 4.080792, 15.777638], [3.549269, 1.646913, 16.694044], [5.334363, 3.289772, 17.521478], [7.137292, 0.020855, 0.005672], [1.789472, 1.606571, 0.766466], [3.559187, 3.225004, 1.586528], [3.583457, 0.826308, 2.502452], [1.788609, 2.391116, 3.059874], [1.784084, 8.023418, 4.195502], [5.349087, 2.4573, 13.020189], [3.561178, 4.050499, 12.494576], [3.561141, 1.614502, 11.59508], [5.351206, 3.254798, 10.777676], [1.774111, 0.843825, 10.002049], [3.562087, 2.441559, 9.200947], [5.352361, 4.029848, 8.451437], [1.776465, 1.645582, 7.625121], [3.547616, 3.260949, 6.804175], [3.571798, 0.86393, 5.880539], [1.778379, 2.430767, 5.332996], [5.340174, 4.938415, 14.129587], [7.12778, 6.501363, 15.270505], [5.34338, 8.08334, 15.811598], [5.331454, 5.642517, 16.662], [7.126068, 7.295573, 17.549363], [1.790231, 4.007559, -0.037276], [3.552099, 5.598393, 0.740827], [5.365764, 7.23095, 1.676267], [5.366414, 4.762452, 2.213829], [3.460956, 6.415207, 3.028665], [3.557734, 3.987836, 4.189263], [7.135389, 6.468452, 13.006551], [5.349239, 8.052152, 12.483054], [5.352427, 5.620862, 11.581353], [7.13324, 7.264014, 10.740683], [3.559384, 4.843841, 10.021381], [5.352854, 6.448693, 9.168096], [7.124768, 8.060691, 8.362535], [3.540884, 5.642552, 7.643146], [5.354973, 7.269809, 6.723317], [5.353091, 4.804559, 6.149782], [3.477442, 6.451485, 5.354729], [7.134636, 0.92874, 14.144649], [1.767482, 2.487072, 15.265363], [7.129076, 4.074623, 15.750837], [7.128347, 1.651421, 16.69035], [1.764776, 3.288834, 17.518122], [3.597162, 0.021186, 0.00492], [5.367105, 1.598083, 0.785776], [7.172632, 3.223808, 1.585354], [7.145178, 0.825873, 2.504933], [5.364854, 2.463065, 3.053131], [5.359409, 8.147755, 4.200468], [1.772174, 2.462453, 13.009716], [7.135769, 4.052128, 12.501042], [7.138408, 1.615735, 11.594602], [1.77344, 3.259043, 10.7574], [5.352079, 0.849229, 10.000139], [7.141948, 2.441579, 9.19996], [1.77614, 4.051942, 8.395161], [5.353771, 1.641342, 7.604229], [7.160555, 3.262082, 6.803336], [7.139778, 0.864686, 5.880925], [5.355129, 2.495348, 5.337265], [1.772632, 4.939051, 14.129861], [3.551038, 6.504679, 15.251432], [1.759897, 8.083025, 15.812417], [1.769566, 5.642871, 16.661918], [3.549851, 7.304749, 17.512094], [5.368094, 3.984913, -0.102494], [7.181624, 5.598526, 0.740801], [1.788477, 7.284196, 1.555915], [1.787988, 4.767477, 2.451945], [7.268174, 6.413688, 3.029928], [7.163068, 3.986777, 4.187253], [3.562706, 6.466514, 12.992759], [1.771179, 8.050838, 12.481836], [1.770251, 5.61944, 11.591105], [3.568752, 7.26529, 10.735455], [7.143074, 4.842744, 10.020282], [1.774564, 6.456286, 9.200611], [3.582168, 8.061653, 8.361701], [7.165342, 5.642347, 7.641961], [1.778866, 7.310336, 6.824488], [1.778754, 4.81489, 5.913486], [7.236123, 6.453918, 5.35579], [5.361268, 5.765479, 4.169931]]}}, {"cell": "clean Σ9(221) tilt boundary", "dft_version": "0.2.0", "k_mesh": [4, 4, 2], "energy_eV": -636592.3994712739, "stress_GPa": [[0.9708, -0.0, -0.0], [-0.0, -0.3315, -0.0619], [-0.0, -0.0619, -0.0917]], "total_site_moment_bohr_magnetons": 0.0, "start_made_by": "relaxation in the learned potential PET-OMat", "start_angstrom": {"symbols": ["Cu", "Cu", "Cu", "Cu", "Cu", "Cu", "Cu", "Cu", "Cu", "Cu", "Cu", "Cu", "Cu", "Cu", "Cu", "Cu", "Cu", "Cu", "Cu", "Cu", "Cu", "Cu", "Cu", "Cu", "Cu", "Cu", "Cu", "Cu", "Cu", "Cu", "Cu", "Cu", "Cu", "Cu", "Cu", "Cu", "Cu", "Cu", "Cu", "Cu", "Cu", "Cu", "Cu", "Cu", "Cu", "Cu", "Cu", "Cu", "Cu", "Cu", "Cu", "Cu", "Cu", "Cu", "Cu", "Cu", "Cu", "Cu", "Cu", "Cu", "Cu", "Cu", "Cu", "Cu", "Cu", "Cu", "Cu", "Cu", "Cu", "Cu", "Cu", "Cu", "Cu", "Cu", "Cu", "Cu", "Cu", "Cu", "Cu", "Cu", "Cu", "Cu", "Cu", "Cu", "Cu", "Cu", "Cu", "Cu", "Cu", "Cu", "Cu", "Cu", "Cu", "Cu", "Cu", "Cu"], "cell": [[7.587539, -0.0, -0.0], [-0.0, 7.587539, -0.0], [-0.0, 2.402721, 19.598203]], "positions": [[5.68812, 9.375625, 15.15162], [6.95271, 3.921961, 15.783178], [5.68812, 6.052104, 16.300645], [6.95271, 8.132839, 16.919518], [5.68812, 2.650113, 17.546011], [6.95271, 4.77967, 18.116128], [5.68812, 6.873918, 18.711357], [6.95271, 8.972831, 19.317715], [0.629761, 1.107482, 0.306869], [1.894351, 3.206395, 0.913228], [0.629761, 5.300643, 1.508456], [1.894351, 7.430201, 2.078573], [0.629761, 1.947474, 2.705067], [1.894351, 4.02821, 3.323939], [0.629761, 6.158352, 3.841406], [1.894351, 0.704688, 4.472964], [6.95271, 7.332763, 14.467547], [6.95271, 3.095107, 13.490438], [5.68812, 5.159107, 13.942937], [0.629761, 6.926762, 12.363475], [6.95271, 8.973816, 11.868933], [0.629761, 3.618457, 11.425226], [6.95271, 5.651525, 10.679329], [0.629761, 7.741264, 10.023437], [6.95271, 2.33905, 9.601147], [0.629761, 4.428788, 8.945255], [6.95271, 6.461857, 8.199358], [0.629761, 1.106497, 7.755652], [6.95271, 3.153552, 7.26111], [1.894351, 4.921206, 5.681647], [0.629761, 6.985206, 6.134146], [0.629761, 2.74755, 5.157038], [0.629761, 9.375625, 15.15162], [1.894351, 3.921961, 15.783178], [0.629761, 6.052104, 16.300645], [1.894351, 8.132839, 16.919518], [0.629761, 2.650113, 17.546011], [1.894351, 4.77967, 18.116128], [0.629761, 6.873918, 18.711357], [1.894351, 8.972831, 19.317715], [3.15894, 1.107482, 0.306869], [4.42353, 3.206395, 0.913228], [3.15894, 5.300643, 1.508456], [4.42353, 7.430201, 2.078573], [3.15894, 1.947474, 2.705067], [4.42353, 4.02821, 3.323939], [3.15894, 6.158352, 3.841406], [4.42353, 0.704688, 4.472964], [1.894351, 7.332763, 14.467547], [1.894351, 3.095107, 13.490438], [0.629761, 5.159107, 13.942937], [3.15894, 6.926762, 12.363475], [1.894351, 8.973816, 11.868933], [3.15894, 3.618457, 11.425226], [1.894351, 5.651525, 10.679329], [3.15894, 7.741264, 10.023437], [1.894351, 2.33905, 9.601147], [3.15894, 4.428788, 8.945255], [1.894351, 6.461857, 8.199358], [3.15894, 1.106497, 7.755652], [1.894351, 3.153552, 7.26111], [4.42353, 4.921206, 5.681647], [3.15894, 6.985206, 6.134146], [3.15894, 2.74755, 5.157038], [3.15894, 9.375625, 15.15162], [4.42353, 3.921961, 15.783178], [3.15894, 6.052104, 16.300645], [4.42353, 8.132839, 16.919518], [3.15894, 2.650113, 17.546011], [4.42353, 4.77967, 18.116128], [3.15894, 6.873918, 18.711357], [4.42353, 8.972831, 19.317715], [5.68812, 1.107482, 0.306869], [6.95271, 3.206395, 0.913228], [5.68812, 5.300643, 1.508456], [6.95271, 7.430201, 2.078573], [5.68812, 1.947474, 2.705067], [6.95271, 4.02821, 3.323939], [5.68812, 6.158352, 3.841406], [6.95271, 0.704688, 4.472964], [4.42353, 7.332763, 14.467547], [4.42353, 3.095107, 13.490438], [3.15894, 5.159107, 13.942937], [5.68812, 6.926762, 12.363475], [4.42353, 8.973816, 11.868933], [5.68812, 3.618457, 11.425226], [4.42353, 5.651525, 10.679329], [5.68812, 7.741264, 10.023437], [4.42353, 2.33905, 9.601147], [5.68812, 4.428788, 8.945255], [4.42353, 6.461857, 8.199358], [5.68812, 1.106497, 7.755652], [4.42353, 3.153552, 7.26111], [6.95271, 4.921206, 5.681647], [5.68812, 6.985206, 6.134146], [5.68812, 2.74755, 5.157038]]}, "relaxed_by_dft_angstrom": {"symbols": ["Cu", "Cu", "Cu", "Cu", "Cu", "Cu", "Cu", "Cu", "Cu", "Cu", "Cu", "Cu", "Cu", "Cu", "Cu", "Cu", "Cu", "Cu", "Cu", "Cu", "Cu", "Cu", "Cu", "Cu", "Cu", "Cu", "Cu", "Cu", "Cu", "Cu", "Cu", "Cu", "Cu", "Cu", "Cu", "Cu", "Cu", "Cu", "Cu", "Cu", "Cu", "Cu", "Cu", "Cu", "Cu", "Cu", "Cu", "Cu", "Cu", "Cu", "Cu", "Cu", "Cu", "Cu", "Cu", "Cu", "Cu", "Cu", "Cu", "Cu", "Cu", "Cu", "Cu", "Cu", "Cu", "Cu", "Cu", "Cu", "Cu", "Cu", "Cu", "Cu", "Cu", "Cu", "Cu", "Cu", "Cu", "Cu", "Cu", "Cu", "Cu", "Cu", "Cu", "Cu", "Cu", "Cu", "Cu", "Cu", "Cu", "Cu", "Cu", "Cu", "Cu", "Cu", "Cu", "Cu"], "cell": [[7.587539, 0.0, 0.0], [0.0, 7.587539, 0.0], [0.0, 2.402721, 19.598203]], "positions": [[5.68812, 9.375625, 15.15162], [6.95271, 3.921961, 15.783178], [5.68812, 6.052104, 16.300645], [6.95271, 8.132839, 16.919518], [5.68812, 2.650113, 17.546011], [6.95271, 4.77967, 18.116128], [5.68812, 6.873918, 18.711357], [6.95271, 8.972831, 19.317715], [0.629761, 1.107482, 0.306869], [1.894351, 3.206395, 0.913228], [0.629761, 5.300643, 1.508456], [1.894351, 7.430201, 2.078573], [0.629761, 1.947474, 2.705067], [1.894351, 4.02821, 3.323939], [0.629761, 6.158352, 3.841406], [1.894351, 0.704688, 4.472964], [6.95271, 7.332763, 14.467547], [6.95271, 3.095107, 13.490438], [5.68812, 5.159107, 13.942937], [0.629761, 6.926762, 12.363475], [6.95271, 8.973816, 11.868933], [0.629761, 3.618457, 11.425226], [6.95271, 5.651525, 10.679329], [0.629761, 7.741264, 10.023437], [6.95271, 2.33905, 9.601147], [0.629761, 4.428788, 8.945255], [6.95271, 6.461857, 8.199358], [0.629761, 1.106497, 7.755652], [6.95271, 3.153552, 7.26111], [1.894351, 4.921206, 5.681647], [0.629761, 6.985206, 6.134146], [0.629761, 2.74755, 5.157038], [0.629761, 9.375625, 15.15162], [1.894351, 3.921961, 15.783178], [0.629761, 6.052104, 16.300645], [1.894351, 8.132839, 16.919518], [0.629761, 2.650113, 17.546011], [1.894351, 4.77967, 18.116128], [0.629761, 6.873918, 18.711357], [1.894351, 8.972831, 19.317715], [3.15894, 1.107482, 0.306869], [4.42353, 3.206395, 0.913228], [3.15894, 5.300643, 1.508456], [4.42353, 7.430201, 2.078573], [3.15894, 1.947474, 2.705067], [4.42353, 4.02821, 3.323939], [3.15894, 6.158352, 3.841406], [4.42353, 0.704688, 4.472964], [1.894351, 7.332763, 14.467547], [1.894351, 3.095107, 13.490438], [0.629761, 5.159107, 13.942937], [3.15894, 6.926762, 12.363475], [1.894351, 8.973816, 11.868933], [3.15894, 3.618457, 11.425226], [1.894351, 5.651525, 10.679329], [3.15894, 7.741264, 10.023437], [1.894351, 2.33905, 9.601147], [3.15894, 4.428788, 8.945255], [1.894351, 6.461857, 8.199358], [3.15894, 1.106497, 7.755652], [1.894351, 3.153552, 7.26111], [4.42353, 4.921206, 5.681647], [3.15894, 6.985206, 6.134146], [3.15894, 2.74755, 5.157038], [3.15894, 9.375625, 15.15162], [4.42353, 3.921961, 15.783178], [3.15894, 6.052104, 16.300645], [4.42353, 8.132839, 16.919518], [3.15894, 2.650113, 17.546011], [4.42353, 4.77967, 18.116128], [3.15894, 6.873918, 18.711357], [4.42353, 8.972831, 19.317715], [5.68812, 1.107482, 0.306869], [6.95271, 3.206395, 0.913228], [5.68812, 5.300643, 1.508456], [6.95271, 7.430201, 2.078573], [5.68812, 1.947474, 2.705067], [6.95271, 4.02821, 3.323939], [5.68812, 6.158352, 3.841406], [6.95271, 0.704688, 4.472964], [4.42353, 7.332763, 14.467547], [4.42353, 3.095107, 13.490438], [3.15894, 5.159107, 13.942937], [5.68812, 6.926762, 12.363475], [4.42353, 8.973816, 11.868933], [5.68812, 3.618457, 11.425226], [4.42353, 5.651525, 10.679329], [5.68812, 7.741264, 10.023437], [4.42353, 2.33905, 9.601147], [5.68812, 4.428788, 8.945255], [4.42353, 6.461857, 8.199358], [5.68812, 1.106497, 7.755652], [4.42353, 3.153552, 7.26111], [6.95271, 4.921206, 5.681647], [5.68812, 6.985206, 6.134146], [5.68812, 2.74755, 5.157038]]}}, {"cell": "Σ9(221) tilt boundary with one Li", "site": "in place of one Cu, 0.2 Å from site 3, with like sites only 2.53 Å apart, 11 neighbours at 2.33–2.89 Å and the next at 3.32", "energy_from_the_grain_eV": -0.236, "k_mesh": [4, 4, 2], "energy_eV": -630166.5863219798, "stress_GPa": [[0.8379, -0.0, -0.0], [-0.0, -0.5657, -0.1139], [-0.0, -0.1139, -0.2188]], "total_site_moment_bohr_magnetons": 0.0, "start_made_by": "relaxation in the learned potential PET-OMat", "start_angstrom": {"symbols": ["Cu", "Cu", "Cu", "Cu", "Cu", "Cu", "Cu", "Cu", "Cu", "Cu", "Cu", "Cu", "Cu", "Cu", "Cu", "Cu", "Cu", "Cu", "Cu", "Cu", "Cu", "Cu", "Cu", "Cu", "Cu", "Cu", "Cu", "Cu", "Cu", "Cu", "Cu", "Cu", "Cu", "Cu", "Cu", "Cu", "Cu", "Cu", "Cu", "Cu", "Cu", "Cu", "Cu", "Cu", "Cu", "Cu", "Cu", "Cu", "Cu", "Cu", "Cu", "Cu", "Cu", "Cu", "Cu", "Cu", "Cu", "Cu", "Cu", "Cu", "Cu", "Cu", "Cu", "Cu", "Cu", "Cu", "Cu", "Cu", "Cu", "Cu", "Cu", "Cu", "Cu", "Cu", "Cu", "Cu", "Cu", "Cu", "Cu", "Cu", "Cu", "Cu", "Cu", "Cu", "Li", "Cu", "Cu", "Cu", "Cu", "Cu", "Cu", "Cu", "Cu", "Cu", "Cu", "Cu"], "cell": [[7.587539, 0.0, 0.0], [0.0, 7.587539, 0.0], [0.0, 2.402721, 19.598203]], "positions": [[5.678145, 9.388508, 15.132451], [6.955861, 3.925165, 15.792284], [5.692775, 6.066571, 16.319905], [6.952605, 8.14921, 16.911125], [5.690257, 2.657895, 17.551707], [6.955948, 4.790237, 18.121618], [5.689478, 6.889828, 18.715011], [6.954023, 8.982549, 19.320842], [0.630705, 1.116561, 0.311551], [1.895078, 3.219584, 0.913457], [0.630705, 5.311124, 1.51081], [1.89557, 7.438647, 2.084014], [0.630705, 1.960169, 2.70279], [1.895385, 4.041606, 3.327542], [0.630705, 6.164947, 3.847931], [1.895093, 0.716776, 4.470807], [6.951846, 7.359774, 14.444005], [6.943294, 3.106273, 13.482232], [5.70186, 5.177607, 13.995224], [0.630705, 6.894166, 12.345898], [6.962197, 8.954311, 11.887398], [0.630705, 3.618686, 11.425281], [6.960733, 5.644753, 10.63799], [0.630705, 7.740352, 10.023634], [6.944968, 2.330864, 9.62277], [0.630705, 4.403119, 8.923163], [6.955007, 6.446795, 8.188325], [0.630705, 1.097801, 7.772607], [6.951598, 3.126789, 7.253233], [1.895586, 4.929623, 5.701169], [0.630705, 7.000492, 6.130898], [0.630705, 2.761092, 5.148951], [0.630705, 9.392692, 15.145644], [1.893087, 3.925165, 15.792284], [0.630705, 6.070191, 16.294262], [1.896343, 8.14921, 16.911125], [0.630705, 2.65783, 17.550251], [1.893, 4.790237, 18.121618], [0.630705, 6.887891, 18.707289], [1.894926, 8.982549, 19.320842], [3.159287, 1.117775, 0.313039], [4.424474, 3.2208, 0.918211], [3.159822, 5.312375, 1.514251], [4.424474, 7.439296, 2.085482], [3.15974, 1.96067, 2.704977], [4.424474, 4.042546, 3.331161], [3.160121, 6.165936, 3.852316], [4.424474, 0.716866, 4.471104], [1.897103, 7.359774, 14.444005], [1.905655, 3.106273, 13.482232], [0.630705, 5.162092, 13.95836], [3.148708, 6.861323, 12.350807], [1.886752, 8.954311, 11.887398], [3.158002, 3.630302, 11.423151], [1.888216, 5.644753, 10.63799], [3.162428, 7.740654, 10.049806], [1.903981, 2.330864, 9.62277], [3.162732, 4.407882, 8.927678], [1.893941, 6.446795, 8.188325], [3.161227, 1.093324, 7.791956], [1.89735, 3.126789, 7.253233], [4.424474, 4.93001, 5.707796], [3.160762, 7.005134, 6.136739], [3.160127, 2.761033, 5.149799], [3.170803, 9.388508, 15.132451], [4.424474, 3.930667, 15.810636], [3.156174, 6.066571, 16.319905], [4.424474, 8.149212, 16.917963], [3.158692, 2.657895, 17.551707], [4.424474, 4.791916, 18.13139], [3.159471, 6.889828, 18.715011], [4.424474, 8.984637, 19.323589], [5.689662, 1.117775, 0.313039], [6.953871, 3.219584, 0.913457], [5.689127, 5.312375, 1.514251], [6.953378, 7.438647, 2.084014], [5.689208, 1.96067, 2.704977], [6.953564, 4.041606, 3.327542], [5.688828, 6.165936, 3.852316], [6.953856, 0.716776, 4.470807], [4.424474, 7.322832, 14.468928], [4.424474, 3.177262, 13.493557], [3.147089, 5.177607, 13.995224], [5.700241, 6.861323, 12.350807], [4.424474, 8.931607, 12.062518], [5.690946, 3.630302, 11.423151], [4.424474, 5.648282, 10.649476], [5.68652, 7.740654, 10.049806], [4.424474, 2.325108, 9.645216], [5.686217, 4.407882, 8.927678], [4.424474, 6.455956, 8.201184], [5.687722, 1.093324, 7.791956], [4.424474, 3.123327, 7.256026], [6.953363, 4.929623, 5.701169], [5.688187, 7.005134, 6.136739], [5.688821, 2.761033, 5.149799]]}, "relaxed_by_dft_angstrom": {"symbols": ["Cu", "Cu", "Cu", "Cu", "Cu", "Cu", "Cu", "Cu", "Cu", "Cu", "Cu", "Cu", "Cu", "Cu", "Cu", "Cu", "Cu", "Cu", "Cu", "Cu", "Cu", "Cu", "Cu", "Cu", "Cu", "Cu", "Cu", "Cu", "Cu", "Cu", "Cu", "Cu", "Cu", "Cu", "Cu", "Cu", "Cu", "Cu", "Cu", "Cu", "Cu", "Cu", "Cu", "Cu", "Cu", "Cu", "Cu", "Cu", "Cu", "Cu", "Cu", "Cu", "Cu", "Cu", "Cu", "Cu", "Cu", "Cu", "Cu", "Cu", "Cu", "Cu", "Cu", "Cu", "Cu", "Cu", "Cu", "Cu", "Cu", "Cu", "Cu", "Cu", "Cu", "Cu", "Cu", "Cu", "Cu", "Cu", "Cu", "Cu", "Cu", "Cu", "Cu", "Cu", "Li", "Cu", "Cu", "Cu", "Cu", "Cu", "Cu", "Cu", "Cu", "Cu", "Cu", "Cu"], "cell": [[7.587539, 0.0, 0.0], [0.0, 7.587539, 0.0], [0.0, 2.402721, 19.598203]], "positions": [[5.676795, 9.395845, 15.127031], [6.95587, 3.92433, 15.792545], [5.692876, 6.067249, 16.327297], [6.952799, 8.155362, 16.909797], [5.690377, 2.658636, 17.549322], [6.956121, 4.790859, 18.125265], [5.689699, 6.892175, 18.712899], [6.954491, 8.985048, 19.321701], [0.630705, 1.113887, 0.310852], [1.895409, 3.217693, 0.914991], [0.630705, 5.309892, 1.507444], [1.895462, 7.437151, 2.08711], [0.630705, 1.955321, 2.702141], [1.895599, 4.042373, 3.32152], [0.630705, 6.165776, 3.848969], [1.895152, 0.711379, 4.473482], [6.952421, 7.358568, 14.455745], [6.940658, 3.116302, 13.474739], [5.703654, 5.186414, 14.013003], [0.630705, 6.892447, 12.349977], [6.968991, 8.956397, 11.881333], [0.630705, 3.616347, 11.412442], [6.960426, 5.643802, 10.635636], [0.630705, 7.740158, 10.028904], [6.945763, 2.328491, 9.614863], [0.630705, 4.401898, 8.920311], [6.954259, 6.452666, 8.201548], [0.630705, 1.09272, 7.777566], [6.951805, 3.122114, 7.248039], [1.895799, 4.922926, 5.688035], [0.630705, 6.989654, 6.13689], [0.630705, 2.763977, 5.136256], [0.630705, 9.400693, 15.141772], [1.893079, 3.92433, 15.792545], [0.630705, 6.069961, 16.300449], [1.89615, 8.155362, 16.909797], [0.630705, 2.659361, 17.547503], [1.892828, 4.790859, 18.125265], [0.630705, 6.889961, 18.705781], [1.894458, 8.985048, 19.321701], [3.158942, 1.115458, 0.312432], [4.424474, 3.218732, 0.919927], [3.16007, 5.311797, 1.509879], [4.424474, 7.438442, 2.087804], [3.159702, 1.955934, 2.705886], [4.424474, 4.043647, 3.32536], [3.160415, 6.166193, 3.85309], [4.424474, 0.711685, 4.473969], [1.896527, 7.358568, 14.455745], [1.90829, 3.116302, 13.474739], [0.630705, 5.166304, 13.971126], [3.144236, 6.856406, 12.355425], [1.879957, 8.956397, 11.881333], [3.157592, 3.623976, 11.407722], [1.888522, 5.643802, 10.635636], [3.162079, 7.742503, 10.056709], [1.903185, 2.328491, 9.614863], [3.163042, 4.40751, 8.923862], [1.89469, 6.452666, 8.201548], [3.161959, 1.089125, 7.795445], [1.897144, 3.122114, 7.248039], [4.424474, 4.923324, 5.695455], [3.161123, 6.994163, 6.142622], [3.160104, 2.76427, 5.138637], [3.172154, 9.395845, 15.127031], [4.424474, 3.932523, 15.812374], [3.156072, 6.067249, 16.327297], [4.424474, 8.15516, 16.916175], [3.158571, 2.658636, 17.549322], [4.424474, 4.792235, 18.135717], [3.15925, 6.892175, 18.712899], [4.424474, 8.986706, 19.323625], [5.690006, 1.115458, 0.312432], [6.953539, 3.217693, 0.914991], [5.688879, 5.311797, 1.509879], [6.953486, 7.437151, 2.08711], [5.689247, 1.955934, 2.705886], [6.953349, 4.042373, 3.32152], [5.688534, 6.166193, 3.85309], [6.953796, 0.711379, 4.473482], [4.424474, 7.321034, 14.479136], [4.424474, 3.205221, 13.489855], [3.145295, 5.186414, 14.013003], [5.704713, 6.856406, 12.355425], [4.424474, 8.933211, 12.083487], [5.691356, 3.623976, 11.407722], [4.424474, 5.647524, 10.649661], [5.68687, 7.742503, 10.056709], [4.424474, 2.324149, 9.636389], [5.685906, 4.40751, 8.923862], [4.424474, 6.461885, 8.214944], [5.686989, 1.089125, 7.795445], [4.424474, 3.119009, 7.251327], [6.953149, 4.922926, 5.688035], [5.687826, 6.994163, 6.142622], [5.688844, 2.76427, 5.138637]]}}, {"cell": "Σ9(221) tilt boundary with one Li", "site": "in place of one Cu, 0.0 Å from site 9, with like sites only 2.53 Å apart, 12 neighbours at 2.43–2.59 Å and the next at 3.46", "energy_from_the_grain_eV": -0.076, "k_mesh": [4, 4, 2], "energy_eV": -630166.4262727917, "stress_GPa": [[0.8879, -0.0, -0.0], [-0.0, -0.3687, -0.026], [-0.0, -0.026, -0.1562]], "total_site_moment_bohr_magnetons": 0.0, "start_made_by": "relaxation in the learned potential PET-OMat", "start_angstrom": {"symbols": ["Cu", "Cu", "Cu", "Cu", "Cu", "Cu", "Cu", "Cu", "Cu", "Cu", "Cu", "Cu", "Cu", "Cu", "Cu", "Cu", "Cu", "Cu", "Cu", "Cu", "Cu", "Cu", "Cu", "Cu", "Cu", "Cu", "Cu", "Cu", "Cu", "Cu", "Cu", "Cu", "Cu", "Cu", "Cu", "Cu", "Cu", "Cu", "Cu", "Cu", "Cu", "Cu", "Cu", "Cu", "Cu", "Cu", "Cu", "Cu", "Cu", "Cu", "Cu", "Cu", "Cu", "Cu", "Cu", "Cu", "Cu", "Cu", "Cu", "Cu", "Cu", "Cu", "Cu", "Cu", "Cu", "Cu", "Cu", "Cu", "Cu", "Cu", "Cu", "Cu", "Cu", "Cu", "Cu", "Cu", "Cu", "Cu", "Cu", "Cu", "Cu", "Cu", "Cu", "Cu", "Cu", "Cu", "Cu", "Cu", "Li", "Cu", "Cu", "Cu", "Cu", "Cu", "Cu", "Cu"], "cell": [[7.587539, 0.0, 0.0], [0.0, 7.587539, 0.0], [0.0, 2.402721, 19.598203]], "positions": [[5.688169, 9.371197, 15.16134], [6.953962, 3.921712, 15.785068], [5.689299, 6.04826, 16.307193], [6.953489, 8.128082, 16.928889], [5.689304, 2.648549, 17.550741], [6.953902, 4.77757, 18.120439], [5.689074, 6.870919, 18.718845], [6.953919, 8.97045, 19.323369], [0.630705, 1.106429, 0.31126], [1.895343, 3.204078, 0.919124], [0.630705, 5.297533, 1.514426], [1.895318, 7.429547, 2.082321], [0.630705, 1.947689, 2.711282], [1.894759, 4.025384, 3.332861], [0.630705, 6.158817, 3.843207], [1.895596, 0.706028, 4.474682], [6.952888, 7.328687, 14.476023], [6.957392, 3.0829, 13.501112], [5.690237, 5.158673, 13.942368], [0.630705, 6.95581, 12.369902], [6.939284, 8.991215, 11.847364], [0.630705, 3.619853, 11.431265], [6.961255, 5.659006, 10.691029], [0.630705, 7.756025, 10.020527], [6.950569, 2.358746, 9.599597], [0.630705, 4.448244, 8.947999], [6.959044, 6.485521, 8.199504], [0.630705, 1.127817, 7.749154], [6.941429, 3.169779, 7.27484], [1.893581, 4.92591, 5.684495], [0.630705, 6.992478, 6.134003], [0.630705, 2.745319, 5.176722], [0.630705, 9.368992, 15.164651], [1.894987, 3.921712, 15.785068], [0.630705, 6.048214, 16.30166], [1.89546, 8.128082, 16.928889], [0.630705, 2.648993, 17.550403], [1.895047, 4.77757, 18.120439], [0.630705, 6.870144, 18.718024], [1.89503, 8.97045, 19.323369], [3.159855, 1.106112, 0.310979], [4.424474, 3.204007, 0.918681], [3.159912, 5.297806, 1.514503], [4.424474, 7.428777, 2.082039], [3.159858, 1.947183, 2.709329], [4.424474, 4.025752, 3.332343], [3.159509, 6.157839, 3.844375], [4.424474, 0.705089, 4.47352], [1.896061, 7.328687, 14.476023], [1.891556, 3.0829, 13.501112], [0.630705, 5.158703, 13.928125], [3.160127, 6.938245, 12.368986], [1.909665, 8.991215, 11.847364], [3.153282, 3.652142, 11.452605], [1.887693, 5.659006, 10.691029], [3.15505, 7.73998, 10.022555], [1.89838, 2.358746, 9.599597], [3.158555, 4.457139, 8.94576], [1.889905, 6.485521, 8.199504], [3.156363, 1.119357, 7.749594], [1.907519, 3.169779, 7.27484], [4.424474, 4.925359, 5.684414], [3.16126, 6.986544, 6.135159], [3.15952, 2.745321, 5.166395], [3.16078, 9.371197, 15.16134], [4.424474, 3.920508, 15.785256], [3.159649, 6.04826, 16.307193], [4.424474, 8.128838, 16.92824], [3.159645, 2.648549, 17.550741], [4.424474, 4.777154, 18.120553], [3.159875, 6.870919, 18.718845], [4.424474, 8.970563, 19.322807], [5.689094, 1.106112, 0.310979], [6.953606, 3.204078, 0.919124], [5.689037, 5.297806, 1.514503], [6.953631, 7.429547, 2.082321], [5.689091, 1.947183, 2.709329], [6.95419, 4.025384, 3.332861], [5.68944, 6.157839, 3.844375], [6.953352, 0.706028, 4.474682], [4.424474, 7.325551, 14.479401], [4.424474, 3.090036, 13.495771], [3.158712, 5.158673, 13.942368], [5.688822, 6.938245, 12.368986], [4.424474, 8.981371, 11.868987], [5.695667, 3.652142, 11.452605], [4.424474, 5.654934, 10.683883], [5.693898, 7.73998, 10.022555], [4.424474, 2.3604, 9.635154], [5.690394, 4.457139, 8.94576], [4.424474, 6.493527, 8.208123], [5.692586, 1.119357, 7.749594], [4.424474, 3.166395, 7.27416], [6.955368, 4.92591, 5.684495], [5.687689, 6.986544, 6.135159], [5.689428, 2.745321, 5.166395]]}, "relaxed_by_dft_angstrom": {"symbols": ["Cu", "Cu", "Cu", "Cu", "Cu", "Cu", "Cu", "Cu", "Cu", "Cu", "Cu", "Cu", "Cu", "Cu", "Cu", "Cu", "Cu", "Cu", "Cu", "Cu", "Cu", "Cu", "Cu", "Cu", "Cu", "Cu", "Cu", "Cu", "Cu", "Cu", "Cu", "Cu", "Cu", "Cu", "Cu", "Cu", "Cu", "Cu", "Cu", "Cu", "Cu", "Cu", "Cu", "Cu", "Cu", "Cu", "Cu", "Cu", "Cu", "Cu", "Cu", "Cu", "Cu", "Cu", "Cu", "Cu", "Cu", "Cu", "Cu", "Cu", "Cu", "Cu", "Cu", "Cu", "Cu", "Cu", "Cu", "Cu", "Cu", "Cu", "Cu", "Cu", "Cu", "Cu", "Cu", "Cu", "Cu", "Cu", "Cu", "Cu", "Cu", "Cu", "Cu", "Cu", "Cu", "Cu", "Cu", "Cu", "Li", "Cu", "Cu", "Cu", "Cu", "Cu", "Cu", "Cu"], "cell": [[7.587539, 0.0, 0.0], [0.0, 7.587539, 0.0], [0.0, 2.402721, 19.598203]], "positions": [[5.688169, 9.371197, 15.16134], [6.953962, 3.921712, 15.785068], [5.689299, 6.04826, 16.307193], [6.953489, 8.128082, 16.928889], [5.689304, 2.648549, 17.550741], [6.953902, 4.77757, 18.120439], [5.689074, 6.870919, 18.718845], [6.953919, 8.97045, 19.323369], [0.630705, 1.106429, 0.31126], [1.895343, 3.204078, 0.919124], [0.630705, 5.297533, 1.514426], [1.895318, 7.429547, 2.082321], [0.630705, 1.947689, 2.711282], [1.894759, 4.025384, 3.332861], [0.630705, 6.158817, 3.843207], [1.895596, 0.706028, 4.474682], [6.952888, 7.328687, 14.476023], [6.957392, 3.0829, 13.501112], [5.690237, 5.158673, 13.942368], [0.630705, 6.95581, 12.369902], [6.939284, 8.991215, 11.847364], [0.630705, 3.619853, 11.431265], [6.961255, 5.659006, 10.691029], [0.630705, 7.756025, 10.020527], [6.950569, 2.358746, 9.599597], [0.630705, 4.448244, 8.947999], [6.959044, 6.485521, 8.199504], [0.630705, 1.127817, 7.749154], [6.941429, 3.169779, 7.27484], [1.893581, 4.92591, 5.684495], [0.630705, 6.992478, 6.134003], [0.630705, 2.745319, 5.176722], [0.630705, 9.368992, 15.164651], [1.894987, 3.921712, 15.785068], [0.630705, 6.048214, 16.30166], [1.89546, 8.128082, 16.928889], [0.630705, 2.648993, 17.550403], [1.895047, 4.77757, 18.120439], [0.630705, 6.870144, 18.718024], [1.89503, 8.97045, 19.323369], [3.159855, 1.106112, 0.310979], [4.424474, 3.204007, 0.918681], [3.159912, 5.297806, 1.514503], [4.424474, 7.428777, 2.082039], [3.159858, 1.947183, 2.709329], [4.424474, 4.025752, 3.332343], [3.159509, 6.157839, 3.844375], [4.424474, 0.705089, 4.47352], [1.896061, 7.328687, 14.476023], [1.891556, 3.0829, 13.501112], [0.630705, 5.158703, 13.928125], [3.160127, 6.938245, 12.368986], [1.909665, 8.991215, 11.847364], [3.153282, 3.652142, 11.452605], [1.887693, 5.659006, 10.691029], [3.15505, 7.73998, 10.022555], [1.89838, 2.358746, 9.599597], [3.158555, 4.457139, 8.94576], [1.889905, 6.485521, 8.199504], [3.156363, 1.119357, 7.749594], [1.907519, 3.169779, 7.27484], [4.424474, 4.925359, 5.684414], [3.16126, 6.986544, 6.135159], [3.15952, 2.745321, 5.166395], [3.16078, 9.371197, 15.16134], [4.424474, 3.920508, 15.785256], [3.159649, 6.04826, 16.307193], [4.424474, 8.128838, 16.92824], [3.159645, 2.648549, 17.550741], [4.424474, 4.777154, 18.120553], [3.159875, 6.870919, 18.718845], [4.424474, 8.970563, 19.322807], [5.689094, 1.106112, 0.310979], [6.953606, 3.204078, 0.919124], [5.689037, 5.297806, 1.514503], [6.953631, 7.429547, 2.082321], [5.689091, 1.947183, 2.709329], [6.95419, 4.025384, 3.332861], [5.68944, 6.157839, 3.844375], [6.953352, 0.706028, 4.474682], [4.424474, 7.325551, 14.479401], [4.424474, 3.090036, 13.495771], [3.158712, 5.158673, 13.942368], [5.688822, 6.938245, 12.368986], [4.424474, 8.981371, 11.868987], [5.695667, 3.652142, 11.452605], [4.424474, 5.654934, 10.683883], [5.693898, 7.73998, 10.022555], [4.424474, 2.3604, 9.635154], [5.690394, 4.457139, 8.94576], [4.424474, 6.493527, 8.208123], [5.692586, 1.119357, 7.749594], [4.424474, 3.166395, 7.27416], [6.955368, 4.92591, 5.684495], [5.687689, 6.986544, 6.135159], [5.689428, 2.745321, 5.166395]]}}, {"cell": "Σ9(221) tilt boundary with one Li", "site": "in place of one Cu, 0.1 Å from site 6, with like sites only 2.53 Å apart, 12 neighbours at 2.49–2.88 Å and the next at 3.29", "energy_from_the_grain_eV": -0.056, "k_mesh": [4, 4, 2], "energy_eV": -630166.4055628314, "stress_GPa": [[0.8262, -0.0, -0.0], [-0.0, -0.3947, 0.043], [-0.0, 0.043, -0.2848]], "total_site_moment_bohr_magnetons": 0.0, "start_made_by": "relaxation in the learned potential PET-OMat", "start_angstrom": {"symbols": ["Cu", "Cu", "Cu", "Cu", "Cu", "Cu", "Cu", "Cu", "Cu", "Cu", "Cu", "Cu", "Cu", "Cu", "Cu", "Cu", "Cu", "Cu", "Cu", "Cu", "Cu", "Cu", "Cu", "Cu", "Cu", "Cu", "Cu", "Cu", "Cu", "Cu", "Cu", "Cu", "Cu", "Cu", "Cu", "Cu", "Cu", "Cu", "Cu", "Cu", "Cu", "Cu", "Cu", "Cu", "Cu", "Cu", "Cu", "Cu", "Cu", "Cu", "Cu", "Cu", "Cu", "Cu", "Cu", "Cu", "Cu", "Cu", "Cu", "Cu", "Cu", "Cu", "Cu", "Cu", "Cu", "Cu", "Cu", "Cu", "Cu", "Cu", "Cu", "Cu", "Cu", "Cu", "Cu", "Cu", "Cu", "Cu", "Cu", "Cu", "Cu", "Cu", "Cu", "Cu", "Cu", "Li", "Cu", "Cu", "Cu", "Cu", "Cu", "Cu", "Cu", "Cu", "Cu", "Cu"], "cell": [[7.587539, 0.0, 0.0], [0.0, 7.587539, 0.0], [0.0, 2.402721, 19.598203]], "positions": [[5.689064, 9.362545, 15.163839], [6.954995, 3.914505, 15.796983], [5.689064, 6.049932, 16.319173], [6.954092, 8.124525, 16.930022], [5.689064, 2.643445, 17.554622], [6.954369, 4.775489, 18.124748], [5.689064, 6.870342, 18.723488], [6.954094, 8.968514, 19.325405], [0.631096, 1.104937, 0.311393], [1.895295, 3.203326, 0.91812], [0.630802, 5.297365, 1.514521], [1.895295, 7.429452, 2.082105], [0.630966, 1.94815, 2.709529], [1.895295, 4.026981, 3.330381], [0.630487, 6.160092, 3.843342], [1.895295, 0.708121, 4.474195], [6.95404, 7.325049, 14.469071], [6.958369, 3.071309, 13.514325], [5.689064, 5.151145, 13.980891], [0.631734, 6.922475, 12.361073], [6.953113, 8.974391, 11.876869], [0.632249, 3.639171, 11.442415], [6.967216, 5.707447, 10.636703], [0.64057, 7.778585, 10.01688], [6.95314, 2.359237, 9.611842], [0.622933, 4.438182, 8.958063], [6.954947, 6.487084, 8.196029], [0.635523, 1.123654, 7.742932], [6.954104, 3.168102, 7.267992], [1.895295, 4.92864, 5.679441], [0.631339, 6.991151, 6.133848], [0.630789, 2.748713, 5.167609], [0.636576, 9.357747, 15.170113], [1.895295, 3.917284, 15.784941], [0.629708, 6.043669, 16.298091], [1.895295, 8.117517, 16.93313], [0.631774, 2.643848, 17.552934], [1.895295, 4.77572, 18.118781], [0.630009, 6.867113, 18.718627], [1.895295, 8.967443, 19.324294], [3.159494, 1.104937, 0.311393], [4.42437, 3.203554, 0.920547], [3.159788, 5.297365, 1.514521], [4.424399, 7.429807, 2.082915], [3.159623, 1.94815, 2.709529], [4.424347, 4.027309, 3.332093], [3.160102, 6.160092, 3.843342], [4.4238, 0.708557, 4.473738], [1.895295, 7.317609, 14.467574], [1.895295, 3.079876, 13.501675], [0.623267, 5.144246, 13.927763], [3.158856, 6.922475, 12.361073], [1.895295, 8.977403, 11.870206], [3.15834, 3.639171, 11.442415], [1.895295, 5.66958, 10.67278], [3.150019, 7.778585, 10.01688], [1.895295, 2.364952, 9.60621], [3.167657, 4.438182, 8.958063], [1.895295, 6.469775, 8.199587], [3.155067, 1.123654, 7.742932], [1.895295, 3.177492, 7.269272], [4.42539, 4.928994, 5.684204], [3.15925, 6.991151, 6.133848], [3.1598, 2.748713, 5.167609], [3.154013, 9.357747, 15.170113], [4.423133, 3.914505, 15.796983], [3.160882, 6.043669, 16.298091], [4.424037, 8.124525, 16.930022], [3.158815, 2.643848, 17.552934], [4.423759, 4.775489, 18.124748], [3.16058, 6.867113, 18.718627], [4.424035, 8.968514, 19.325405], [5.689064, 1.105, 0.31289], [6.953758, 3.203554, 0.920547], [5.689064, 5.298259, 1.516862], [6.953729, 7.429807, 2.082915], [5.689064, 1.948483, 2.71055], [6.953782, 4.027309, 3.332093], [5.689064, 6.160615, 3.845615], [6.954329, 0.708557, 4.473738], [4.424089, 7.325049, 14.469071], [4.419759, 3.071309, 13.514325], [3.167322, 5.144246, 13.927763], [5.689064, 6.901758, 12.363462], [4.425015, 8.974391, 11.876869], [5.689064, 3.735547, 11.476991], [4.410912, 5.707447, 10.636703], [5.689064, 7.782586, 10.030904], [4.424988, 2.359237, 9.611842], [5.689064, 4.453041, 8.933999], [4.423181, 6.487084, 8.196029], [5.689064, 1.123919, 7.755491], [4.424024, 3.168102, 7.267992], [6.952739, 4.928994, 5.684204], [5.689064, 6.996918, 6.134731], [5.689064, 2.748441, 5.167391]]}, "relaxed_by_dft_angstrom": {"symbols": ["Cu", "Cu", "Cu", "Cu", "Cu", "Cu", "Cu", "Cu", "Cu", "Cu", "Cu", "Cu", "Cu", "Cu", "Cu", "Cu", "Cu", "Cu", "Cu", "Cu", "Cu", "Cu", "Cu", "Cu", "Cu", "Cu", "Cu", "Cu", "Cu", "Cu", "Cu", "Cu", "Cu", "Cu", "Cu", "Cu", "Cu", "Cu", "Cu", "Cu", "Cu", "Cu", "Cu", "Cu", "Cu", "Cu", "Cu", "Cu", "Cu", "Cu", "Cu", "Cu", "Cu", "Cu", "Cu", "Cu", "Cu", "Cu", "Cu", "Cu", "Cu", "Cu", "Cu", "Cu", "Cu", "Cu", "Cu", "Cu", "Cu", "Cu", "Cu", "Cu", "Cu", "Cu", "Cu", "Cu", "Cu", "Cu", "Cu", "Cu", "Cu", "Cu", "Cu", "Cu", "Cu", "Li", "Cu", "Cu", "Cu", "Cu", "Cu", "Cu", "Cu", "Cu", "Cu", "Cu"], "cell": [[7.587539, 0.0, 0.0], [0.0, 7.587539, 0.0], [0.0, 2.402721, 19.598203]], "positions": [[5.689064, 9.362545, 15.163839], [6.954995, 3.914505, 15.796983], [5.689064, 6.049932, 16.319173], [6.954092, 8.124525, 16.930022], [5.689064, 2.643445, 17.554622], [6.954369, 4.775489, 18.124748], [5.689064, 6.870342, 18.723488], [6.954094, 8.968514, 19.325405], [0.631096, 1.104937, 0.311393], [1.895295, 3.203326, 0.91812], [0.630802, 5.297365, 1.514521], [1.895295, 7.429452, 2.082105], [0.630966, 1.94815, 2.709529], [1.895295, 4.026981, 3.330381], [0.630487, 6.160092, 3.843342], [1.895295, 0.708121, 4.474195], [6.95404, 7.325049, 14.469071], [6.958369, 3.071309, 13.514325], [5.689064, 5.151145, 13.980891], [0.631734, 6.922475, 12.361073], [6.953113, 8.974391, 11.876869], [0.632249, 3.639171, 11.442415], [6.967216, 5.707447, 10.636703], [0.64057, 7.778585, 10.01688], [6.95314, 2.359237, 9.611842], [0.622933, 4.438182, 8.958063], [6.954947, 6.487084, 8.196029], [0.635523, 1.123654, 7.742932], [6.954104, 3.168102, 7.267992], [1.895295, 4.92864, 5.679441], [0.631339, 6.991151, 6.133848], [0.630789, 2.748713, 5.167609], [0.636576, 9.357747, 15.170113], [1.895295, 3.917284, 15.784941], [0.629708, 6.043669, 16.298091], [1.895295, 8.117517, 16.93313], [0.631774, 2.643848, 17.552934], [1.895295, 4.77572, 18.118781], [0.630009, 6.867113, 18.718627], [1.895295, 8.967443, 19.324294], [3.159494, 1.104937, 0.311393], [4.42437, 3.203554, 0.920547], [3.159788, 5.297365, 1.514521], [4.424399, 7.429807, 2.082915], [3.159623, 1.94815, 2.709529], [4.424347, 4.027309, 3.332093], [3.160102, 6.160092, 3.843342], [4.4238, 0.708557, 4.473738], [1.895295, 7.317609, 14.467574], [1.895295, 3.079876, 13.501675], [0.623267, 5.144246, 13.927763], [3.158856, 6.922475, 12.361073], [1.895295, 8.977403, 11.870206], [3.15834, 3.639171, 11.442415], [1.895295, 5.66958, 10.67278], [3.150019, 7.778585, 10.01688], [1.895295, 2.364952, 9.60621], [3.167657, 4.438182, 8.958063], [1.895295, 6.469775, 8.199587], [3.155067, 1.123654, 7.742932], [1.895295, 3.177492, 7.269272], [4.42539, 4.928994, 5.684204], [3.15925, 6.991151, 6.133848], [3.1598, 2.748713, 5.167609], [3.154013, 9.357747, 15.170113], [4.423133, 3.914505, 15.796983], [3.160882, 6.043669, 16.298091], [4.424037, 8.124525, 16.930022], [3.158815, 2.643848, 17.552934], [4.423759, 4.775489, 18.124748], [3.16058, 6.867113, 18.718627], [4.424035, 8.968514, 19.325405], [5.689064, 1.105, 0.31289], [6.953758, 3.203554, 0.920547], [5.689064, 5.298259, 1.516862], [6.953729, 7.429807, 2.082915], [5.689064, 1.948483, 2.71055], [6.953782, 4.027309, 3.332093], [5.689064, 6.160615, 3.845615], [6.954329, 0.708557, 4.473738], [4.424089, 7.325049, 14.469071], [4.419759, 3.071309, 13.514325], [3.167322, 5.144246, 13.927763], [5.689064, 6.901758, 12.363462], [4.425015, 8.974391, 11.876869], [5.689064, 3.735547, 11.476991], [4.410912, 5.707447, 10.636703], [5.689064, 7.782586, 10.030904], [4.424988, 2.359237, 9.611842], [5.689064, 4.453041, 8.933999], [4.423181, 6.487084, 8.196029], [5.689064, 1.123919, 7.755491], [4.424024, 3.168102, 7.267992], [6.952739, 4.928994, 5.684204], [5.689064, 6.996918, 6.134731], [5.689064, 2.748441, 5.167391]]}}, {"cell": "clean Σ5(100) twist boundary", "dft_version": "0.2.0", "k_mesh": [4, 4, 2], "energy_eV": -663116.5369925527, "stress_GPa": [[1.9178, -0.0, -0.0], [-0.0, 1.9178, -0.0], [-0.0, -0.0, 0.3681]], "total_site_moment_bohr_magnetons": 0.0, "start_made_by": "relaxation in the learned potential PET-OMat", "start_angstrom": {"symbols": ["Cu", "Cu", "Cu", "Cu", "Cu", "Cu", "Cu", "Cu", "Cu", "Cu", "Cu", "Cu", "Cu", "Cu", "Cu", "Cu", "Cu", "Cu", "Cu", "Cu", "Cu", "Cu", "Cu", "Cu", "Cu", "Cu", "Cu", "Cu", "Cu", "Cu", "Cu", "Cu", "Cu", "Cu", "Cu", "Cu", "Cu", "Cu", "Cu", "Cu", "Cu", "Cu", "Cu", "Cu", "Cu", "Cu", "Cu", "Cu", "Cu", "Cu", "Cu", "Cu", "Cu", "Cu", "Cu", "Cu", "Cu", "Cu", "Cu", "Cu", "Cu", "Cu", "Cu", "Cu", "Cu", "Cu", "Cu", "Cu", "Cu", "Cu", "Cu", "Cu", "Cu", "Cu", "Cu", "Cu", "Cu", "Cu", "Cu", "Cu", "Cu", "Cu", "Cu", "Cu", "Cu", "Cu", "Cu", "Cu", "Cu", "Cu", "Cu", "Cu", "Cu", "Cu", "Cu", "Cu", "Cu", "Cu", "Cu", "Cu"], "cell": [[7.587539, -2.52918, 0.0], [2.52918, 7.587539, 0.0], [0.0, 0.0, 18.470154]], "positions": [[7.261656, 2.404228, 14.941692], [2.287667, 2.34322, 14.941692], [2.275986, 4.945088, 14.718425], [9.851844, 5.017777, 14.941692], [7.407034, -0.10159, 14.941692], [8.618643, 3.662441, 16.676034], [3.520868, 3.698556, 16.676034], [6.051698, 1.131611, 16.676034], [1.011396, 1.151319, 16.74681], [8.616992, 1.171027, 16.676034], [9.851674, 4.936952, 0.010568], [7.326209, -0.10142, 0.010568], [7.342481, 2.404058, 0.010568], [2.287837, 2.424045, 0.010568], [2.275986, 4.945088, 0.010568], [1.011396, 1.151319, 1.74448], [8.616992, 1.171027, 1.815255], [8.618643, 3.662441, 1.815255], [3.520868, 3.698556, 1.815255], [6.051698, 1.131611, 1.815255], [2.287667, 2.34322, 3.549598], [2.275986, 4.945088, 3.772865], [4.793484, 2.488598, 3.549598], [7.407034, -0.10159, 3.549598], [7.261656, 2.404228, 3.549598], [8.144241, 2.110033, 12.784675], [2.581862, 3.225805, 12.784675], [9.557648, 4.135192, 12.784675], [6.524449, 0.192605, 12.784675], [1.011396, 1.151319, 13.007942], [2.275986, 4.945088, 10.979556], [4.32593, 3.430202, 11.050332], [6.320052, 1.936674, 11.050332], [8.348638, 0.365964, 11.050332], [7.81358, 3.930795, 11.050332], [6.58921, 0.144246, 9.245645], [1.011396, 1.151319, 9.245645], [8.07948, 2.158392, 9.245645], [2.533503, 3.161043, 9.245645], [9.606008, 4.199954, 9.245645], [8.348638, 0.365964, 7.440958], [2.755221, 1.401616, 7.440958], [2.275986, 4.945088, 7.511734], [4.32593, 3.430202, 7.440958], [6.320052, 1.936674, 7.440958], [2.581862, 3.225805, 5.706615], [9.557648, 4.135192, 5.706615], [6.524449, 0.192605, 5.706615], [1.011396, 1.151319, 5.483348], [8.144241, 2.110033, 5.706615], [2.203297, -0.124952, 14.941692], [7.346026, 4.872399, 14.941692], [4.805165, -0.113271, 14.718425], [4.793484, 2.488598, 14.941692], [4.877854, 4.956769, 14.941692], [3.560284, 1.133261, 16.676034], [6.050047, -1.359803, 16.676034], [3.522518, 6.18997, 16.676034], [6.069755, 3.680498, 16.74681], [6.087813, 6.229386, 16.676034], [4.793315, 2.407773, 0.010568], [4.797029, 4.956939, 0.010568], [2.284122, -0.125121, 0.010568], [7.346196, 4.953224, 0.010568], [4.805165, -0.113271, 0.010568], [6.069755, 3.680498, 1.74448], [6.087813, 6.229386, 1.815255], [3.560284, 1.133261, 1.815255], [6.050047, -1.359803, 1.815255], [3.522518, 6.18997, 1.815255], [7.346026, 4.872399, 3.549598], [4.805165, -0.113271, 3.772865], [9.851844, 5.017777, 3.549598], [4.877854, 4.956769, 3.549598], [2.203297, -0.124952, 3.549598], [3.085882, -0.419147, 12.784675], [7.640221, 5.754985, 12.784675], [4.499289, 1.606012, 12.784675], [3.995269, 5.250964, 12.784675], [6.069755, 3.680498, 13.007942], [4.805165, -0.113271, 10.979556], [6.85511, -1.628157, 11.050332], [3.790872, 6.995033, 11.050332], [5.819459, 5.424323, 11.050332], [2.755221, 1.401616, 11.050332], [4.060031, 5.202605, 9.245645], [6.069755, 3.680498, 9.245645], [3.021121, -0.370788, 9.245645], [7.591862, 5.690223, 9.245645], [4.547649, 1.670774, 9.245645], [5.819459, 5.424323, 7.440958], [7.81358, 3.930795, 7.440958], [4.805165, -0.113271, 7.511734], [6.85511, -1.628157, 7.440958], [3.790872, 6.995033, 7.440958], [7.640221, 5.754985, 5.706615], [4.499289, 1.606012, 5.706615], [3.995269, 5.250964, 5.706615], [6.069755, 3.680498, 5.483348], [3.085882, -0.419147, 5.706615]]}, "relaxed_by_dft_angstrom": {"symbols": ["Cu", "Cu", "Cu", "Cu", "Cu", "Cu", "Cu", "Cu", "Cu", "Cu", "Cu", "Cu", "Cu", "Cu", "Cu", "Cu", "Cu", "Cu", "Cu", "Cu", "Cu", "Cu", "Cu", "Cu", "Cu", "Cu", "Cu", "Cu", "Cu", "Cu", "Cu", "Cu", "Cu", "Cu", "Cu", "Cu", "Cu", "Cu", "Cu", "Cu", "Cu", "Cu", "Cu", "Cu", "Cu", "Cu", "Cu", "Cu", "Cu", "Cu", "Cu", "Cu", "Cu", "Cu", "Cu", "Cu", "Cu", "Cu", "Cu", "Cu", "Cu", "Cu", "Cu", "Cu", "Cu", "Cu", "Cu", "Cu", "Cu", "Cu", "Cu", "Cu", "Cu", "Cu", "Cu", "Cu", "Cu", "Cu", "Cu", "Cu", "Cu", "Cu", "Cu", "Cu", "Cu", "Cu", "Cu", "Cu", "Cu", "Cu", "Cu", "Cu", "Cu", "Cu", "Cu", "Cu", "Cu", "Cu", "Cu", "Cu"], "cell": [[7.587539, -2.52918, 0.0], [2.52918, 7.587539, 0.0], [0.0, 0.0, 18.470154]], "positions": [[7.261656, 2.404228, 14.941692], [2.287667, 2.34322, 14.941692], [2.275986, 4.945088, 14.718425], [9.851844, 5.017777, 14.941692], [7.407034, -0.10159, 14.941692], [8.618643, 3.662441, 16.676035], [3.520868, 3.698556, 16.676035], [6.051698, 1.131611, 16.676035], [1.011396, 1.151319, 16.74681], [8.616992, 1.171027, 16.676035], [9.851674, 4.936952, 0.010568], [7.326209, -0.10142, 0.010568], [7.342481, 2.404058, 0.010568], [2.287836, 2.424045, 0.010568], [2.275986, 4.945088, 0.010568], [1.011396, 1.151319, 1.744479], [8.616992, 1.171027, 1.815255], [8.618643, 3.662441, 1.815255], [3.520868, 3.698556, 1.815255], [6.051698, 1.131611, 1.815255], [2.287667, 2.34322, 3.549598], [2.275986, 4.945088, 3.772865], [4.793484, 2.488598, 3.549598], [7.407034, -0.10159, 3.549598], [7.261656, 2.404228, 3.549598], [8.144241, 2.110032, 12.784675], [2.581862, 3.225805, 12.784675], [9.557649, 4.135192, 12.784675], [6.524449, 0.192605, 12.784675], [1.011396, 1.151319, 13.007942], [2.275986, 4.945088, 10.979556], [4.32593, 3.430202, 11.050332], [6.320052, 1.936674, 11.050332], [8.348638, 0.365964, 11.050332], [7.81358, 3.930795, 11.050332], [6.58921, 0.144246, 9.245645], [1.011396, 1.151319, 9.245645], [8.07948, 2.158392, 9.245645], [2.533503, 3.161043, 9.245645], [9.606008, 4.199954, 9.245645], [8.348638, 0.365964, 7.440958], [2.755221, 1.401616, 7.440958], [2.275986, 4.945088, 7.511733], [4.32593, 3.430202, 7.440958], [6.320052, 1.936674, 7.440958], [2.581862, 3.225805, 5.706615], [9.557649, 4.135192, 5.706615], [6.524449, 0.192605, 5.706615], [1.011396, 1.151319, 5.483348], [8.144241, 2.110032, 5.706615], [2.203297, -0.124952, 14.941692], [7.346026, 4.872399, 14.941692], [4.805165, -0.113271, 14.718425], [4.793484, 2.488598, 14.941692], [4.877854, 4.956769, 14.941692], [3.560283, 1.133261, 16.676035], [6.050047, -1.359803, 16.676035], [3.522518, 6.18997, 16.676035], [6.069755, 3.680498, 16.74681], [6.087813, 6.229386, 16.676035], [4.793315, 2.407773, 0.010568], [4.797029, 4.956939, 0.010568], [2.284122, -0.125122, 0.010568], [7.346196, 4.953224, 0.010568], [4.805165, -0.113271, 0.010568], [6.069755, 3.680498, 1.744479], [6.087813, 6.229386, 1.815255], [3.560283, 1.133261, 1.815255], [6.050047, -1.359803, 1.815255], [3.522518, 6.18997, 1.815255], [7.346026, 4.872399, 3.549598], [4.805165, -0.113271, 3.772865], [9.851844, 5.017777, 3.549598], [4.877854, 4.956769, 3.549598], [2.203297, -0.124952, 3.549598], [3.085882, -0.419147, 12.784675], [7.640221, 5.754985, 12.784675], [4.499289, 1.606012, 12.784675], [3.995269, 5.250964, 12.784675], [6.069755, 3.680498, 13.007942], [4.805165, -0.113271, 10.979556], [6.85511, -1.628158, 11.050332], [3.790872, 6.995033, 11.050332], [5.819459, 5.424323, 11.050332], [2.755221, 1.401616, 11.050332], [4.060031, 5.202605, 9.245645], [6.069755, 3.680498, 9.245645], [3.02112, -0.370788, 9.245645], [7.591862, 5.690223, 9.245645], [4.547648, 1.670774, 9.245645], [5.819459, 5.424323, 7.440958], [7.81358, 3.930795, 7.440958], [4.805165, -0.113271, 7.511733], [6.85511, -1.628158, 7.440958], [3.790872, 6.995033, 7.440958], [7.640221, 5.754985, 5.706615], [4.499289, 1.606012, 5.706615], [3.995269, 5.250964, 5.706615], [6.069755, 3.680498, 5.483348], [3.085882, -0.419147, 5.706615]]}}, {"cell": "Σ5(100) twist boundary with one Li", "site": "in place of one Cu, 0.0 Å from site 2, 12 neighbours at 2.64–2.66 Å and the next at 3.48", "energy_from_the_grain_eV": -0.159, "k_mesh": [4, 4, 2], "energy_eV": -656690.6455167675, "stress_GPa": [[1.645, 0.0, -0.0], [0.0, 1.645, -0.0], [-0.0, -0.0, 0.1219]], "total_site_moment_bohr_magnetons": 0.0, "start_made_by": "relaxation in the learned potential PET-OMat", "start_angstrom": {"symbols": ["Cu", "Cu", "Cu", "Cu", "Cu", "Cu", "Cu", "Cu", "Cu", "Cu", "Cu", "Cu", "Cu", "Cu", "Cu", "Cu", "Cu", "Cu", "Cu", "Cu", "Cu", "Li", "Cu", "Cu", "Cu", "Cu", "Cu", "Cu", "Cu", "Cu", "Cu", "Cu", "Cu", "Cu", "Cu", "Cu", "Cu", "Cu", "Cu", "Cu", "Cu", "Cu", "Cu", "Cu", "Cu", "Cu", "Cu", "Cu", "Cu", "Cu", "Cu", "Cu", "Cu", "Cu", "Cu", "Cu", "Cu", "Cu", "Cu", "Cu", "Cu", "Cu", "Cu", "Cu", "Cu", "Cu", "Cu", "Cu", "Cu", "Cu", "Cu", "Cu", "Cu", "Cu", "Cu", "Cu", "Cu", "Cu", "Cu", "Cu", "Cu", "Cu", "Cu", "Cu", "Cu", "Cu", "Cu", "Cu", "Cu", "Cu", "Cu", "Cu", "Cu", "Cu", "Cu", "Cu", "Cu", "Cu", "Cu", "Cu"], "cell": [[7.587539, -2.52918, 0.0], [2.52918, 7.587539, 0.0], [0.0, 0.0, 18.470154]], "positions": [[7.263287, 2.407074, 14.944564], [2.289006, 2.347603, 14.944564], [2.276703, 4.948557, 14.723079], [9.851938, 5.020332, 14.944564], [7.409854, -0.098683, 14.942534], [8.619765, 3.665113, 16.679918], [3.52118, 3.702821, 16.679918], [6.053258, 1.132957, 16.673], [1.012113, 1.154788, 16.746357], [8.618506, 1.1749, 16.679918], [9.852616, 4.943739, 0.008981], [7.320965, -0.101432, 0.005021], [7.33988, 2.407751, 0.008981], [2.288329, 2.424196, 0.008981], [2.276703, 4.948557, 0.022207], [1.012113, 1.154788, 1.743909], [8.608983, 1.169019, 1.802167], [8.613884, 3.674636, 1.802167], [3.527061, 3.693299, 1.802167], [6.044759, 1.138204, 1.818102], [2.28388, 2.300233, 3.558246], [2.276703, 4.948557, 3.764297], [4.752505, 2.50756, 3.560809], [7.423245, -0.056425, 3.560809], [7.215918, 2.4122, 3.558246], [8.145503, 2.114011, 12.789174], [2.582069, 3.229819, 12.789174], [9.558876, 4.138116, 12.789174], [6.524759, 0.198103, 12.788521], [1.012113, 1.154788, 13.012317], [2.276703, 4.948557, 10.985458], [4.325106, 3.434025, 11.056093], [6.320913, 1.942518, 11.057367], [8.34971, 0.370974, 11.056093], [7.815839, 3.933909, 11.056093], [6.590081, 0.151356, 9.257768], [1.012113, 1.154788, 9.25479], [8.083235, 2.162778, 9.249844], [2.533302, 3.16755, 9.249844], [9.607643, 4.200384, 9.249844], [8.348793, 0.368534, 7.449948], [2.758737, 1.396452, 7.458908], [2.276703, 4.948557, 7.499594], [4.327546, 3.433108, 7.449948], [6.312137, 1.937343, 7.458908], [2.577028, 3.207495, 5.726472], [9.563916, 4.160439, 5.726472], [6.523854, 0.192524, 5.71557], [1.012113, 1.154788, 5.495316], [8.12318, 2.119052, 5.726472], [2.201911, -0.120921, 14.942534], [7.346181, 4.873765, 14.942534], [4.805882, -0.109802, 14.719422], [4.794763, 2.494169, 14.942534], [4.877657, 4.960861, 14.944564], [3.563123, 1.137574, 16.673], [6.048642, -1.357178, 16.673], [3.522439, 6.193034, 16.679918], [6.070472, 3.683967, 16.746357], [6.087686, 6.234977, 16.673], [4.797512, 2.405281, 0.005021], [4.801064, 4.960183, 0.008981], [2.290799, -0.118173, 0.005021], [7.343433, 4.962654, 0.005021], [4.805882, -0.109802, 0.009964], [6.070472, 3.683967, 1.743909], [6.096186, 6.22973, 1.818102], [3.557876, 1.129074, 1.818102], [6.053889, -1.348679, 1.818102], [3.531961, 6.198915, 1.802167], [7.38844, 4.860374, 3.560809], [4.805882, -0.109802, 3.777879], [9.857065, 5.067701, 3.558246], [4.925027, 4.955734, 3.558246], [2.18852, -0.16318, 3.560809], [3.087006, -0.417707, 12.788521], [7.642967, 5.75886, 12.788521], [4.497977, 1.609074, 12.788521], [3.995441, 5.253923, 12.789174], [6.070472, 3.683967, 13.012317], [4.805882, -0.109802, 10.986344], [6.858203, -1.624832, 11.057367], [3.791235, 6.99696, 11.056093], [5.820032, 5.425416, 11.057367], [2.753562, 1.405228, 11.057367], [4.05771, 5.205157, 9.249844], [6.070472, 3.683967, 9.25479], [3.021683, -0.370961, 9.257768], [7.596221, 5.693538, 9.257768], [4.544724, 1.674397, 9.257768], [5.828808, 5.430592, 7.458908], [7.813399, 3.934826, 7.449948], [4.805882, -0.109802, 7.522276], [6.853027, -1.616057, 7.458908], [3.792152, 6.9994, 7.449948], [7.637389, 5.759765, 5.71557], [4.503556, 1.608169, 5.71557], [4.017765, 5.248883, 5.726472], [6.070472, 3.683967, 5.495316], [3.087911, -0.412129, 5.71557]]}, "relaxed_by_dft_angstrom": {"symbols": ["Cu", "Cu", "Cu", "Cu", "Cu", "Cu", "Cu", "Cu", "Cu", "Cu", "Cu", "Cu", "Cu", "Cu", "Cu", "Cu", "Cu", "Cu", "Cu", "Cu", "Cu", "Li", "Cu", "Cu", "Cu", "Cu", "Cu", "Cu", "Cu", "Cu", "Cu", "Cu", "Cu", "Cu", "Cu", "Cu", "Cu", "Cu", "Cu", "Cu", "Cu", "Cu", "Cu", "Cu", "Cu", "Cu", "Cu", "Cu", "Cu", "Cu", "Cu", "Cu", "Cu", "Cu", "Cu", "Cu", "Cu", "Cu", "Cu", "Cu", "Cu", "Cu", "Cu", "Cu", "Cu", "Cu", "Cu", "Cu", "Cu", "Cu", "Cu", "Cu", "Cu", "Cu", "Cu", "Cu", "Cu", "Cu", "Cu", "Cu", "Cu", "Cu", "Cu", "Cu", "Cu", "Cu", "Cu", "Cu", "Cu", "Cu", "Cu", "Cu", "Cu", "Cu", "Cu", "Cu", "Cu", "Cu", "Cu", "Cu"], "cell": [[7.587539, -2.52918, 0.0], [2.52918, 7.587539, 0.0], [0.0, 0.0, 18.470154]], "positions": [[7.263287, 2.407074, 14.944564], [2.289006, 2.347603, 14.944564], [2.276703, 4.948557, 14.723079], [9.851938, 5.020332, 14.944564], [7.409854, -0.098683, 14.942534], [8.619765, 3.665113, 16.679918], [3.52118, 3.702821, 16.679918], [6.053258, 1.132957, 16.673], [1.012113, 1.154788, 16.746357], [8.618506, 1.1749, 16.679918], [9.852616, 4.943739, 0.008981], [7.320965, -0.101432, 0.005021], [7.33988, 2.407751, 0.008981], [2.288329, 2.424196, 0.008981], [2.276703, 4.948557, 0.022207], [1.012113, 1.154788, 1.743909], [8.608983, 1.169019, 1.802167], [8.613884, 3.674636, 1.802167], [3.527061, 3.693299, 1.802167], [6.044759, 1.138204, 1.818102], [2.28388, 2.300233, 3.558246], [2.276703, 4.948557, 3.764297], [4.752505, 2.50756, 3.560809], [7.423245, -0.056425, 3.560809], [7.215918, 2.4122, 3.558246], [8.145503, 2.114011, 12.789174], [2.582069, 3.229819, 12.789174], [9.558876, 4.138116, 12.789174], [6.524759, 0.198103, 12.788521], [1.012113, 1.154788, 13.012317], [2.276703, 4.948557, 10.985458], [4.325106, 3.434025, 11.056093], [6.320913, 1.942518, 11.057367], [8.34971, 0.370974, 11.056093], [7.815839, 3.933909, 11.056093], [6.590081, 0.151356, 9.257768], [1.012113, 1.154788, 9.25479], [8.083235, 2.162778, 9.249844], [2.533302, 3.16755, 9.249844], [9.607643, 4.200384, 9.249844], [8.348793, 0.368534, 7.449948], [2.758737, 1.396452, 7.458908], [2.276703, 4.948557, 7.499594], [4.327546, 3.433108, 7.449948], [6.312137, 1.937343, 7.458908], [2.577028, 3.207495, 5.726472], [9.563916, 4.160439, 5.726472], [6.523854, 0.192524, 5.71557], [1.012113, 1.154788, 5.495316], [8.12318, 2.119052, 5.726472], [2.201911, -0.120921, 14.942534], [7.346181, 4.873765, 14.942534], [4.805882, -0.109802, 14.719422], [4.794763, 2.494169, 14.942534], [4.877657, 4.960861, 14.944564], [3.563123, 1.137574, 16.673], [6.048642, -1.357178, 16.673], [3.522439, 6.193034, 16.679918], [6.070472, 3.683967, 16.746357], [6.087686, 6.234977, 16.673], [4.797512, 2.405281, 0.005021], [4.801064, 4.960183, 0.008981], [2.290799, -0.118173, 0.005021], [7.343433, 4.962654, 0.005021], [4.805882, -0.109802, 0.009964], [6.070472, 3.683967, 1.743909], [6.096186, 6.22973, 1.818102], [3.557876, 1.129074, 1.818102], [6.053889, -1.348679, 1.818102], [3.531961, 6.198915, 1.802167], [7.38844, 4.860374, 3.560809], [4.805882, -0.109802, 3.777879], [9.857065, 5.067701, 3.558246], [4.925027, 4.955734, 3.558246], [2.18852, -0.16318, 3.560809], [3.087006, -0.417707, 12.788521], [7.642967, 5.75886, 12.788521], [4.497977, 1.609074, 12.788521], [3.995441, 5.253923, 12.789174], [6.070472, 3.683967, 13.012317], [4.805882, -0.109802, 10.986344], [6.858203, -1.624833, 11.057367], [3.791235, 6.99696, 11.056093], [5.820032, 5.425416, 11.057367], [2.753562, 1.405228, 11.057367], [4.05771, 5.205156, 9.249844], [6.070472, 3.683967, 9.25479], [3.021683, -0.370961, 9.257768], [7.596221, 5.693538, 9.257768], [4.544724, 1.674397, 9.257768], [5.828808, 5.430592, 7.458908], [7.813399, 3.934826, 7.449948], [4.805882, -0.109802, 7.522276], [6.853027, -1.616057, 7.458908], [3.792152, 6.9994, 7.449948], [7.637389, 5.759765, 5.71557], [4.503556, 1.608169, 5.71557], [4.017765, 5.248883, 5.726472], [6.070472, 3.683967, 5.495316], [3.087911, -0.412129, 5.71557]]}}, {"cell": "Σ5(100) twist boundary with one Li", "site": "in place of one Cu, 0.1 Å from site 1, with like sites only 2.35 Å apart, 11 neighbours at 2.34–3.03 Å and the next at 3.42", "energy_from_the_grain_eV": -0.127, "k_mesh": [4, 4, 2], "energy_eV": -656690.6146598394, "stress_GPa": [[1.7544, -0.0307, 0.0827], [-0.0307, 1.7561, -0.0732], [0.0827, -0.0732, 0.2664]], "total_site_moment_bohr_magnetons": 0.0, "start_made_by": "relaxation in the learned potential PET-OMat", "start_angstrom": {"symbols": ["Cu", "Cu", "Cu", "Cu", "Cu", "Cu", "Cu", "Cu", "Cu", "Cu", "Cu", "Cu", "Cu", "Cu", "Cu", "Cu", "Cu", "Cu", "Cu", "Cu", "Cu", "Cu", "Cu", "Cu", "Cu", "Cu", "Cu", "Cu", "Cu", "Cu", "Cu", "Cu", "Cu", "Cu", "Cu", "Cu", "Cu", "Cu", "Cu", "Cu", "Cu", "Cu", "Cu", "Cu", "Cu", "Cu", "Cu", "Cu", "Cu", "Cu", "Cu", "Cu", "Cu", "Li", "Cu", "Cu", "Cu", "Cu", "Cu", "Cu", "Cu", "Cu", "Cu", "Cu", "Cu", "Cu", "Cu", "Cu", "Cu", "Cu", "Cu", "Cu", "Cu", "Cu", "Cu", "Cu", "Cu", "Cu", "Cu", "Cu", "Cu", "Cu", "Cu", "Cu", "Cu", "Cu", "Cu", "Cu", "Cu", "Cu", "Cu", "Cu", "Cu", "Cu", "Cu", "Cu", "Cu", "Cu", "Cu", "Cu"], "cell": [[7.587539, -2.52918, 0.0], [2.52918, 7.587539, 0.0], [0.0, 0.0, 18.470154]], "positions": [[7.240567, 2.395648, 14.940888], [2.190193, 2.384817, 14.965964], [2.300981, 4.945204, 14.722121], [9.82133, 5.026872, 14.941987], [7.329319, -0.098473, 14.97355], [8.591199, 3.667393, 16.678304], [3.490489, 3.715793, 16.677259], [6.010318, 1.144283, 16.687462], [0.971861, 1.159589, 16.762685], [8.576558, 1.185067, 16.693434], [9.818823, 4.943927, 0.019807], [7.29461, -0.09301, 0.026087], [7.307958, 2.417967, 0.015432], [2.25567, 2.437345, 0.015934], [2.242399, 4.962584, 0.020587], [0.982707, 1.157052, 1.752647], [8.58552, 1.185906, 1.818834], [8.585434, 3.673956, 1.828383], [3.491836, 3.708882, 1.814581], [6.018543, 1.148367, 1.821656], [2.249919, 2.359312, 3.546474], [2.26359, 4.955287, 3.778515], [4.754194, 2.504129, 3.564154], [7.379107, -0.093364, 3.546089], [7.232268, 2.411013, 3.564858], [8.176821, 2.112459, 12.799235], [2.615596, 3.202962, 12.797674], [9.611194, 4.126238, 12.782823], [6.551611, 0.205388, 12.791378], [1.021725, 1.15891, 13.016161], [2.307021, 4.933188, 10.984118], [4.358997, 3.421089, 11.054121], [6.361612, 1.937097, 11.05081], [8.379447, 0.365695, 11.056788], [7.861077, 3.931557, 11.049713], [6.622534, 0.141181, 9.249278], [1.044535, 1.146329, 9.250396], [8.114651, 2.154264, 9.247873], [2.565883, 3.152106, 9.251609], [9.643128, 4.193579, 9.247962], [8.383029, 0.362495, 7.443373], [2.786194, 1.396224, 7.441819], [2.30696, 4.93521, 7.516057], [4.35676, 3.423554, 7.450309], [6.353377, 1.933825, 7.448596], [2.621183, 3.218137, 5.701763], [9.599651, 4.12891, 5.720025], [6.552846, 0.189112, 5.718585], [1.026747, 1.155415, 5.489065], [8.172165, 2.105776, 5.704969], [2.191471, -0.071745, 14.94654], [7.313111, 4.851369, 14.944916], [4.781857, -0.143316, 14.728831], [4.716221, 2.530528, 14.875332], [4.874645, 5.010956, 14.951641], [3.519425, 1.154473, 16.681289], [6.014141, -1.360332, 16.691769], [3.498525, 6.20805, 16.677017], [6.036495, 3.686058, 16.739563], [6.063269, 6.247837, 16.689456], [4.759536, 2.422015, 0.000685], [4.76759, 4.967727, 0.011315], [2.248902, -0.117204, 0.023608], [7.315105, 4.963629, 0.022061], [4.771301, -0.097861, 0.018105], [6.036414, 3.686682, 1.749858], [6.055868, 6.243305, 1.819905], [3.530306, 1.146761, 1.823082], [6.019196, -1.347577, 1.819771], [3.490244, 6.200924, 1.825883], [7.306556, 4.887797, 3.548655], [4.793358, -0.101252, 3.777326], [9.81367, 5.032655, 3.563302], [4.849238, 4.964307, 3.546856], [2.176399, -0.117398, 3.564628], [3.11202, -0.430517, 12.803983], [7.694999, 5.753404, 12.801265], [4.542146, 1.591377, 12.754076], [4.031351, 5.216702, 12.779713], [6.121425, 3.702028, 12.979625], [4.839861, -0.131459, 10.980811], [6.893742, -1.629918, 11.053912], [3.827086, 6.983296, 11.056651], [5.858185, 5.424612, 11.051743], [2.777954, 1.391038, 11.058676], [4.093213, 5.194633, 9.251114], [6.105065, 3.676764, 9.250829], [3.053915, -0.375312, 9.250351], [7.628025, 5.682646, 9.245603], [4.579482, 1.66241, 9.252799], [5.853632, 5.420003, 7.444094], [7.846222, 3.925504, 7.440608], [4.834883, -0.121608, 7.515508], [6.887684, -1.632198, 7.448104], [3.826104, 6.990388, 7.448169], [7.681214, 5.748546, 5.701972], [4.538772, 1.598988, 5.720038], [4.023518, 5.244171, 5.719669], [6.084982, 3.684737, 5.490246], [3.113364, -0.425344, 5.70479]]}, "relaxed_by_dft_angstrom": {"symbols": ["Cu", "Cu", "Cu", "Cu", "Cu", "Cu", "Cu", "Cu", "Cu", "Cu", "Cu", "Cu", "Cu", "Cu", "Cu", "Cu", "Cu", "Cu", "Cu", "Cu", "Cu", "Cu", "Cu", "Cu", "Cu", "Cu", "Cu", "Cu", "Cu", "Cu", "Cu", "Cu", "Cu", "Cu", "Cu", "Cu", "Cu", "Cu", "Cu", "Cu", "Cu", "Cu", "Cu", "Cu", "Cu", "Cu", "Cu", "Cu", "Cu", "Cu", "Cu", "Cu", "Cu", "Li", "Cu", "Cu", "Cu", "Cu", "Cu", "Cu", "Cu", "Cu", "Cu", "Cu", "Cu", "Cu", "Cu", "Cu", "Cu", "Cu", "Cu", "Cu", "Cu", "Cu", "Cu", "Cu", "Cu", "Cu", "Cu", "Cu", "Cu", "Cu", "Cu", "Cu", "Cu", "Cu", "Cu", "Cu", "Cu", "Cu", "Cu", "Cu", "Cu", "Cu", "Cu", "Cu", "Cu", "Cu", "Cu", "Cu"], "cell": [[7.587539, -2.52918, 0.0], [2.52918, 7.587539, 0.0], [0.0, 0.0, 18.470154]], "positions": [[7.257635, 2.397797, 14.946448], [2.180658, 2.390905, 14.971662], [2.304044, 4.945329, 14.72197], [9.820467, 5.026263, 14.942407], [7.322782, -0.097055, 14.97563], [8.591474, 3.66772, 16.681396], [3.491046, 3.72037, 16.678648], [6.010851, 1.144844, 16.690546], [0.969203, 1.160327, 16.767015], [8.576594, 1.184043, 16.698943], [9.81693, 4.943764, 0.021845], [7.29472, -0.091194, 0.027767], [7.307537, 2.41569, 0.016942], [2.258369, 2.437709, 0.016667], [2.243884, 4.962863, 0.021704], [0.983895, 1.156825, 1.749799], [8.587375, 1.183354, 1.817459], [8.584434, 3.671872, 1.828036], [3.494584, 3.709805, 1.815266], [6.017879, 1.149603, 1.822042], [2.251944, 2.360305, 3.546417], [2.262673, 4.954574, 3.77794], [4.756684, 2.500821, 3.564027], [7.378991, -0.094368, 3.545128], [7.236703, 2.410834, 3.563334], [8.175213, 2.113748, 12.795757], [2.613383, 3.196568, 12.79741], [9.613276, 4.126091, 12.78248], [6.551463, 0.205069, 12.7916], [1.020948, 1.158038, 13.015089], [2.306712, 4.931651, 10.981185], [4.357179, 3.420972, 11.051405], [6.360324, 1.935958, 11.046841], [8.379946, 0.3651, 11.055369], [7.863722, 3.930203, 11.047481], [6.623215, 0.142769, 9.248235], [1.043334, 1.145814, 9.249306], [8.113694, 2.151569, 9.247159], [2.566635, 3.150982, 9.250955], [9.641378, 4.193975, 9.246763], [8.383351, 0.363232, 7.442854], [2.78581, 1.394915, 7.442211], [2.306836, 4.93578, 7.518843], [4.355511, 3.42521, 7.45107], [6.350191, 1.933374, 7.449683], [2.618342, 3.218192, 5.703431], [9.598452, 4.130609, 5.720912], [6.553179, 0.189108, 5.717834], [1.026625, 1.154974, 5.48863], [8.169017, 2.108458, 5.70739], [2.19406, -0.064175, 14.950257], [7.312912, 4.853244, 14.947079], [4.777103, -0.148639, 14.729614], [4.717952, 2.533438, 14.870618], [4.876714, 5.025947, 14.954412], [3.516362, 1.155153, 16.686178], [6.015601, -1.359824, 16.694863], [3.497609, 6.212557, 16.678869], [6.037669, 3.688085, 16.742747], [6.065649, 6.249364, 16.69401], [4.757758, 2.423704, 0.001003], [4.768759, 4.970423, 0.011999], [2.2488, -0.118269, 0.024114], [7.317738, 4.961338, 0.022805], [4.772164, -0.097425, 0.019821], [6.036593, 3.685747, 1.748331], [6.057731, 6.240485, 1.817798], [3.529616, 1.146197, 1.822453], [6.021194, -1.347659, 1.819118], [3.490881, 6.201638, 1.825443], [7.3082, 4.888984, 3.548025], [4.79277, -0.101931, 3.775519], [9.816169, 5.029805, 3.562306], [4.84929, 4.963726, 3.5469], [2.180761, -0.117548, 3.561686], [3.107563, -0.431648, 12.803919], [7.694469, 5.751479, 12.801017], [4.542132, 1.586649, 12.738944], [4.032527, 5.208955, 12.779734], [6.127135, 3.700664, 12.973475], [4.839722, -0.134746, 10.974997], [6.893835, -1.629006, 11.053249], [3.824007, 6.979742, 11.055824], [5.859784, 5.424274, 11.051231], [2.776134, 1.38663, 11.054555], [4.094035, 5.196563, 9.25083], [6.104593, 3.677102, 9.25079], [3.051649, -0.378745, 9.249088], [7.629964, 5.680906, 9.244491], [4.576038, 1.662511, 9.251888], [5.854241, 5.420746, 7.443271], [7.846146, 3.924314, 7.441847], [4.834154, -0.121611, 7.517506], [6.886236, -1.629919, 7.447862], [3.823549, 6.990313, 7.448329], [7.678307, 5.74801, 5.702436], [4.537933, 1.600757, 5.721426], [4.023298, 5.244291, 5.719745], [6.08525, 3.684552, 5.49096], [3.109975, -0.422979, 5.705622]]}}, {"cell": "Σ5(100) twist boundary with one Li", "site": "in place of one Cu, 0.0 Å from site 3, with like sites only 2.49 Å apart, 12 neighbours at 2.47–2.65 Å and the next at 3.49", "energy_from_the_grain_eV": -0.017, "k_mesh": [4, 4, 2], "energy_eV": -656690.504974516, "stress_GPa": [[1.8603, -0.0071, 0.0738], [-0.0071, 1.8429, -0.0357], [0.0738, -0.0357, 0.318]], "total_site_moment_bohr_magnetons": 0.0, "start_made_by": "relaxation in the learned potential PET-OMat", "start_angstrom": {"symbols": ["Cu", "Cu", "Cu", "Cu", "Cu", "Cu", "Cu", "Cu", "Cu", "Cu", "Cu", "Cu", "Cu", "Cu", "Cu", "Cu", "Cu", "Cu", "Cu", "Cu", "Cu", "Cu", "Cu", "Cu", "Cu", "Cu", "Cu", "Cu", "Cu", "Cu", "Cu", "Cu", "Cu", "Cu", "Cu", "Cu", "Cu", "Cu", "Cu", "Cu", "Cu", "Cu", "Cu", "Cu", "Cu", "Cu", "Cu", "Cu", "Cu", "Cu", "Cu", "Cu", "Cu", "Cu", "Cu", "Li", "Cu", "Cu", "Cu", "Cu", "Cu", "Cu", "Cu", "Cu", "Cu", "Cu", "Cu", "Cu", "Cu", "Cu", "Cu", "Cu", "Cu", "Cu", "Cu", "Cu", "Cu", "Cu", "Cu", "Cu", "Cu", "Cu", "Cu", "Cu", "Cu", "Cu", "Cu", "Cu", "Cu", "Cu", "Cu", "Cu", "Cu", "Cu", "Cu", "Cu", "Cu", "Cu", "Cu", "Cu"], "cell": [[7.587539, -2.52918, 0.0], [2.52918, 7.587539, 0.0], [0.0, 0.0, 18.470154]], "positions": [[7.262042, 2.41057, 14.947066], [2.282845, 2.353008, 14.950256], [2.279451, 4.954131, 14.725476], [9.835035, 5.033265, 14.945593], [7.406126, -0.089514, 14.946259], [8.614011, 3.671627, 16.680144], [3.523234, 3.720317, 16.681076], [6.056211, 1.141052, 16.680837], [0.994715, 1.164249, 16.752238], [8.633967, 1.173155, 16.681484], [9.84229, 4.950179, 0.014878], [7.318925, -0.090894, 0.015986], [7.34031, 2.412217, 0.015179], [2.278735, 2.439514, 0.019628], [2.274555, 4.95902, 0.015498], [1.005243, 1.161612, 1.74746], [8.608875, 1.186538, 1.826086], [8.614355, 3.672716, 1.820796], [3.517259, 3.709762, 1.819572], [6.048144, 1.140472, 1.821368], [2.284525, 2.352732, 3.54837], [2.271919, 4.94957, 3.780986], [4.785949, 2.496655, 3.553204], [7.405414, -0.094198, 3.555772], [7.253801, 2.413162, 3.560127], [8.152192, 2.105142, 12.792634], [2.592781, 3.221571, 12.790564], [9.568757, 4.132067, 12.789248], [6.534491, 0.187013, 12.782279], [1.016751, 1.15355, 13.012571], [2.281855, 4.94082, 10.984401], [4.332937, 3.424368, 11.053951], [6.325881, 1.934383, 11.056539], [8.357732, 0.363767, 11.054524], [7.822821, 3.925998, 11.052474], [6.594982, 0.142736, 9.250954], [1.017579, 1.149032, 9.25033], [8.084879, 2.155347, 9.250375], [2.539615, 3.157598, 9.24978], [9.612261, 4.197239, 9.250899], [8.35362, 0.364152, 7.446437], [2.759839, 1.398412, 7.444396], [2.279635, 4.942834, 7.517356], [4.329567, 3.427198, 7.445833], [6.323925, 1.935456, 7.445714], [2.584356, 3.222713, 5.710536], [9.560814, 4.135482, 5.712881], [6.527743, 0.190871, 5.713566], [1.015161, 1.152672, 5.487817], [8.147084, 2.108397, 5.711914], [2.186924, -0.119672, 14.93439], [7.332676, 4.878305, 14.948452], [4.815937, -0.117242, 14.70834], [4.791614, 2.507883, 14.936286], [4.872493, 4.969986, 14.945647], [3.556849, 1.133432, 16.674078], [6.021482, -1.338294, 16.676388], [3.524919, 6.222526, 16.684223], [6.055395, 3.668727, 16.751372], [6.073552, 6.229183, 16.682235], [4.791504, 2.419911, 0.022435], [4.79345, 4.966519, 0.017967], [2.274119, -0.118484, 0.022566], [7.338728, 4.961613, 0.012298], [4.803049, -0.106697, 0.019506], [6.07119, 3.694433, 1.756059], [6.085849, 6.238731, 1.820087], [3.554942, 1.144843, 1.803222], [6.050539, -1.355475, 1.827022], [3.51459, 6.19541, 1.829146], [7.347104, 4.881709, 3.558002], [4.804219, -0.105201, 3.776248], [9.854729, 5.02358, 3.55878], [4.87786, 4.967294, 3.556916], [2.207383, -0.111525, 3.55031], [3.094109, -0.427008, 12.793312], [7.650242, 5.745727, 12.784795], [4.504908, 1.598148, 12.795081], [4.001429, 5.243511, 12.782754], [6.080314, 3.684839, 13.003568], [4.810682, -0.11658, 10.984408], [6.863037, -1.631713, 11.052803], [3.799201, 6.992853, 11.055937], [5.826184, 5.42208, 11.052262], [2.762384, 1.397834, 11.056785], [4.064902, 5.19979, 9.25088], [6.075465, 3.67771, 9.25019], [3.026375, -0.372694, 9.249919], [7.597666, 5.688234, 9.249562], [4.553072, 1.667501, 9.250392], [5.822945, 5.422542, 7.446954], [7.818175, 3.928677, 7.446438], [4.808643, -0.114174, 7.516447], [6.860109, -1.629665, 7.446999], [3.795172, 6.992975, 7.445631], [7.64341, 5.755885, 5.715142], [4.503336, 1.604577, 5.709674], [3.995367, 5.246834, 5.714274], [6.071386, 3.683689, 5.490373], [3.087043, -0.42327, 5.708069]]}, "relaxed_by_dft_angstrom": {"symbols": ["Cu", "Cu", "Cu", "Cu", "Cu", "Cu", "Cu", "Cu", "Cu", "Cu", "Cu", "Cu", "Cu", "Cu", "Cu", "Cu", "Cu", "Cu", "Cu", "Cu", "Cu", "Cu", "Cu", "Cu", "Cu", "Cu", "Cu", "Cu", "Cu", "Cu", "Cu", "Cu", "Cu", "Cu", "Cu", "Cu", "Cu", "Cu", "Cu", "Cu", "Cu", "Cu", "Cu", "Cu", "Cu", "Cu", "Cu", "Cu", "Cu", "Cu", "Cu", "Cu", "Cu", "Cu", "Cu", "Li", "Cu", "Cu", "Cu", "Cu", "Cu", "Cu", "Cu", "Cu", "Cu", "Cu", "Cu", "Cu", "Cu", "Cu", "Cu", "Cu", "Cu", "Cu", "Cu", "Cu", "Cu", "Cu", "Cu", "Cu", "Cu", "Cu", "Cu", "Cu", "Cu", "Cu", "Cu", "Cu", "Cu", "Cu", "Cu", "Cu", "Cu", "Cu", "Cu", "Cu", "Cu", "Cu", "Cu", "Cu"], "cell": [[7.587539, -2.52918, 0.0], [2.52918, 7.587539, 0.0], [0.0, 0.0, 18.470154]], "positions": [[7.262042, 2.41057, 14.947066], [2.282845, 2.353008, 14.950256], [2.279451, 4.954131, 14.725476], [9.835035, 5.033265, 14.945593], [7.406126, -0.089514, 14.946259], [8.614011, 3.671627, 16.680144], [3.523234, 3.720317, 16.681076], [6.056211, 1.141052, 16.680837], [0.994715, 1.164249, 16.752238], [8.633967, 1.173155, 16.681484], [9.84229, 4.950179, 0.014878], [7.318925, -0.090894, 0.015986], [7.34031, 2.412217, 0.015179], [2.278735, 2.439514, 0.019628], [2.274555, 4.95902, 0.015498], [1.005243, 1.161612, 1.74746], [8.608875, 1.186538, 1.826086], [8.614355, 3.672716, 1.820796], [3.517259, 3.709762, 1.819572], [6.048144, 1.140472, 1.821368], [2.284525, 2.352732, 3.54837], [2.271919, 4.94957, 3.780986], [4.785949, 2.496655, 3.553204], [7.405414, -0.094198, 3.555772], [7.253801, 2.413162, 3.560127], [8.152192, 2.105142, 12.792634], [2.592781, 3.221571, 12.790564], [9.568757, 4.132067, 12.789248], [6.534491, 0.187013, 12.782279], [1.016751, 1.15355, 13.012571], [2.281855, 4.94082, 10.984401], [4.332937, 3.424368, 11.053951], [6.325881, 1.934383, 11.056539], [8.357732, 0.363767, 11.054524], [7.822821, 3.925998, 11.052474], [6.594982, 0.142736, 9.250954], [1.017579, 1.149032, 9.25033], [8.084879, 2.155347, 9.250375], [2.539615, 3.157598, 9.24978], [9.612261, 4.197239, 9.250899], [8.35362, 0.364152, 7.446437], [2.759839, 1.398412, 7.444396], [2.279635, 4.942834, 7.517356], [4.329567, 3.427198, 7.445833], [6.323925, 1.935456, 7.445714], [2.584356, 3.222713, 5.710536], [9.560814, 4.135482, 5.712881], [6.527743, 0.190871, 5.713566], [1.015161, 1.152672, 5.487817], [8.147084, 2.108397, 5.711914], [2.186924, -0.119672, 14.93439], [7.332676, 4.878305, 14.948452], [4.815937, -0.117242, 14.70834], [4.791614, 2.507883, 14.936286], [4.872493, 4.969986, 14.945647], [3.556849, 1.133432, 16.674078], [6.021482, -1.338294, 16.676388], [3.524919, 6.222526, 16.684223], [6.055395, 3.668727, 16.751372], [6.073552, 6.229183, 16.682235], [4.791504, 2.419911, 0.022435], [4.79345, 4.966519, 0.017967], [2.274119, -0.118484, 0.022566], [7.338728, 4.961613, 0.012298], [4.803049, -0.106697, 0.019506], [6.07119, 3.694433, 1.756059], [6.085849, 6.238731, 1.820087], [3.554942, 1.144843, 1.803222], [6.050539, -1.355475, 1.827022], [3.51459, 6.19541, 1.829146], [7.347104, 4.881709, 3.558002], [4.804219, -0.105201, 3.776248], [9.854729, 5.02358, 3.55878], [4.87786, 4.967294, 3.556916], [2.207383, -0.111525, 3.55031], [3.094109, -0.427008, 12.793312], [7.650242, 5.745727, 12.784795], [4.504908, 1.598148, 12.795081], [4.001429, 5.243511, 12.782754], [6.080314, 3.684839, 13.003568], [4.810682, -0.11658, 10.984408], [6.863037, -1.631713, 11.052803], [3.799201, 6.992853, 11.055937], [5.826184, 5.42208, 11.052262], [2.762384, 1.397834, 11.056785], [4.064902, 5.19979, 9.25088], [6.075465, 3.67771, 9.25019], [3.026375, -0.372694, 9.249919], [7.597666, 5.688234, 9.249562], [4.553072, 1.667501, 9.250392], [5.822945, 5.422542, 7.446954], [7.818175, 3.928677, 7.446438], [4.808643, -0.114174, 7.516447], [6.860109, -1.629665, 7.446999], [3.795172, 6.992975, 7.445631], [7.64341, 5.755885, 5.715142], [4.503336, 1.604577, 5.709674], [3.995367, 5.246834, 5.714274], [6.071386, 3.683689, 5.490373], [3.087043, -0.42327, 5.708069]]}}, {"cell": "Σ5(100) twist boundary with one Li", "site": "interstitial, with the grains slid, 6 neighbours at 2.22–2.39 Å and the next at 2.66", "energy_from_the_grain_eV": 0.487, "k_mesh": [4, 4, 2], "energy_eV": -663321.2132653932, "stress_GPa": [[0.063, -0.1294, -0.2399], [-0.1294, -0.0327, -0.1654], [-0.2399, -0.1654, -0.7137]], "total_site_moment_bohr_magnetons": 0.0, "start_made_by": "relaxation in the learned potential PET-OMat", "start_angstrom": {"symbols": ["Cu", "Cu", "Cu", "Cu", "Cu", "Cu", "Cu", "Cu", "Cu", "Cu", "Cu", "Cu", "Cu", "Cu", "Cu", "Cu", "Cu", "Cu", "Cu", "Cu", "Cu", "Cu", "Cu", "Cu", "Cu", "Cu", "Cu", "Cu", "Cu", "Cu", "Cu", "Cu", "Cu", "Cu", "Cu", "Cu", "Cu", "Cu", "Cu", "Cu", "Cu", "Cu", "Cu", "Cu", "Cu", "Cu", "Cu", "Cu", "Cu", "Cu", "Cu", "Cu", "Cu", "Cu", "Cu", "Cu", "Cu", "Cu", "Cu", "Cu", "Cu", "Cu", "Cu", "Cu", "Cu", "Cu", "Cu", "Cu", "Cu", "Cu", "Cu", "Cu", "Cu", "Cu", "Cu", "Cu", "Cu", "Cu", "Cu", "Cu", "Cu", "Cu", "Cu", "Cu", "Cu", "Cu", "Cu", "Cu", "Cu", "Cu", "Cu", "Cu", "Cu", "Cu", "Cu", "Cu", "Cu", "Cu", "Cu", "Cu", "Li"], "cell": [[7.587539, -2.52918, 0.0], [2.52918, 7.587539, 0.0], [0.0, 0.0, 18.470154]], "positions": [[7.995632, 2.777377, 14.972785], [3.09126, 2.828496, 14.900311], [2.885541, 5.345248, 14.934027], [10.620517, 5.261134, 14.969722], [7.899713, 0.165237, 14.86564], [9.271692, 4.044728, 16.713543], [4.244325, 4.050204, 16.689575], [6.765009, 1.484776, 16.736113], [1.704953, 1.520899, 16.678118], [9.283144, 1.481108, 16.675454], [10.55805, 5.293282, 0.003088], [8.026197, 0.218493, 0.001369], [8.017625, 2.761527, 0.002795], [2.950718, 2.773527, 0.004949], [2.956389, 5.281611, 0.00451], [1.682604, 1.514312, 1.817183], [9.269044, 1.461634, 1.810033], [9.261781, 4.035688, 1.745881], [4.229346, 4.029424, 1.797137], [6.776469, 1.472198, 1.766024], [3.037547, 2.805092, 3.618577], [2.885734, 5.318453, 3.493614], [5.526353, 2.673953, 3.508835], [7.938899, 0.161771, 3.707877], [8.012289, 2.780203, 3.524028], [6.864925, 1.73153, 13.061061], [1.61033, 3.889294, 13.236956], [8.744606, 3.705186, 12.854025], [5.932509, -0.471976, 12.777233], [1.851495, 1.613525, 13.258903], [1.587574, 4.644344, 10.959273], [3.502791, 3.037335, 11.132449], [5.616664, 1.540327, 10.993227], [7.761816, 0.062604, 11.187531], [7.113525, 3.521871, 10.99759], [5.906457, -0.210676, 9.225328], [0.327553, 0.83091, 9.216069], [7.406747, 1.785978, 9.226685], [1.839827, 2.815793, 9.235143], [8.905642, 3.807931, 9.165689], [7.664743, 0.063784, 7.455198], [2.126165, 1.049128, 7.398328], [1.577935, 4.596887, 7.384956], [3.615007, 3.027695, 7.422338], [5.636852, 1.546647, 7.413187], [1.825999, 2.834158, 5.672676], [9.021566, 3.855739, 5.497832], [5.936054, -0.298266, 5.678852], [0.345429, 0.869584, 5.714908], [7.321336, 1.776003, 5.577928], [2.996067, 0.231787, 14.96093], [8.114779, 5.327817, 14.798909], [5.45276, 0.264879, 14.976677], [5.52666, 2.719171, 14.973623], [5.419645, 5.255255, 14.735518], [4.221547, 1.505978, 16.744965], [6.742642, -1.046158, 16.699314], [4.248269, 6.527276, 16.696772], [6.751398, 4.060846, 16.660931], [6.750257, 6.520846, 16.661112], [5.499965, 2.776542, 0.013235], [5.499092, 5.284993, 0.009449], [2.951861, 0.222695, 0.001516], [8.002538, 5.291837, 0.009911], [5.480392, 0.211393, 0.015271], [6.743438, 4.045262, 1.824025], [6.736099, 6.51945, 1.817704], [4.199033, 1.505847, 1.741268], [6.758383, -1.035408, 1.795474], [4.243469, 6.531569, 1.772974], [8.093208, 5.336892, 3.627153], [5.414435, 0.262496, 3.488703], [10.581759, 5.204014, 3.515545], [5.409848, 5.2205, 3.718893], [2.947864, 0.2511, 3.526883], [2.479629, -0.676439, 12.782141], [6.882283, 5.311244, 12.719469], [4.217921, 1.302855, 13.017105], [3.501419, 5.095969, 12.671674], [5.279546, 3.513777, 12.752496], [4.1557, -0.455707, 10.984535], [6.105309, -2.054971, 10.913166], [3.112911, 6.610866, 10.857958], [5.151484, 5.126915, 10.894735], [2.116433, 0.996502, 10.963622], [3.354785, 4.792943, 9.180496], [5.374376, 3.299715, 9.21176], [2.37133, -0.703121, 9.158946], [6.899749, 5.340824, 9.158476], [3.871644, 1.31165, 9.214859], [5.127248, 5.10654, 7.452111], [7.182037, 3.553029, 7.389551], [4.120209, -0.43588, 7.383315], [6.151373, -2.007912, 7.433756], [3.100353, 6.609734, 7.418164], [6.885857, 5.364507, 5.688187], [3.967586, 1.324473, 5.488803], [3.40035, 4.762567, 5.686472], [5.399677, 3.398531, 5.707061], [2.267386, -0.749794, 5.592404], [0.069956, 0.420118, 12.697631]]}, "relaxed_by_dft_angstrom": {"symbols": ["Cu", "Cu", "Cu", "Cu", "Cu", "Cu", "Cu", "Cu", "Cu", "Cu", "Cu", "Cu", "Cu", "Cu", "Cu", "Cu", "Cu", "Cu", "Cu", "Cu", "Cu", "Cu", "Cu", "Cu", "Cu", "Cu", "Cu", "Cu", "Cu", "Cu", "Cu", "Cu", "Cu", "Cu", "Cu", "Cu", "Cu", "Cu", "Cu", "Cu", "Cu", "Cu", "Cu", "Cu", "Cu", "Cu", "Cu", "Cu", "Cu", "Cu", "Cu", "Cu", "Cu", "Cu", "Cu", "Cu", "Cu", "Cu", "Cu", "Cu", "Cu", "Cu", "Cu", "Cu", "Cu", "Cu", "Cu", "Cu", "Cu", "Cu", "Cu", "Cu", "Cu", "Cu", "Cu", "Cu", "Cu", "Cu", "Cu", "Cu", "Cu", "Cu", "Cu", "Cu", "Cu", "Cu", "Cu", "Cu", "Cu", "Cu", "Cu", "Cu", "Cu", "Cu", "Cu", "Cu", "Cu", "Cu", "Cu", "Cu", "Li"], "cell": [[7.587539, -2.52918, 0.0], [2.52918, 7.587539, 0.0], [0.0, 0.0, 18.470154]], "positions": [[7.996527, 2.776488, 14.9752], [3.077046, 2.822597, 14.91819], [2.885437, 5.3455, 14.931292], [10.622028, 5.263734, 14.987391], [7.909276, 0.168609, 14.881428], [9.27155, 4.045569, 16.718209], [4.244078, 4.050924, 16.691126], [6.761421, 1.486946, 16.73778], [1.708181, 1.518117, 16.685784], [9.280749, 1.486031, 16.679729], [10.55896, 5.293861, 0.004071], [8.024803, 0.219137, 0.000461], [8.014104, 2.763831, 0.003865], [2.951274, 2.775491, 0.004634], [2.954562, 5.280182, 0.006297], [1.68217, 1.513462, 1.815209], [9.267115, 1.463142, 1.808779], [9.261397, 4.03657, 1.745268], [4.228112, 4.029208, 1.799385], [6.773772, 1.472035, 1.763715], [3.031057, 2.801981, 3.61568], [2.884039, 5.317482, 3.495444], [5.523254, 2.673498, 3.510575], [7.942563, 0.165432, 3.706639], [8.010476, 2.780137, 3.52054], [6.864833, 1.729797, 13.066637], [1.611699, 3.884369, 13.23917], [8.739829, 3.697275, 12.848003], [5.919691, -0.462344, 12.763169], [1.848303, 1.610284, 13.267551], [1.587991, 4.640589, 10.960836], [3.519434, 3.04566, 11.10769], [5.617259, 1.541182, 10.995746], [7.750486, 0.058342, 11.162669], [7.113709, 3.521878, 10.992424], [5.908249, -0.210605, 9.224411], [0.33343, 0.829006, 9.214615], [7.406835, 1.787433, 9.221488], [1.841898, 2.817085, 9.228715], [8.906742, 3.806167, 9.16517], [7.665536, 0.062719, 7.452894], [2.128954, 1.050617, 7.397434], [1.578386, 4.596795, 7.382047], [3.617067, 3.028584, 7.42146], [5.638119, 1.544548, 7.407804], [1.829278, 2.834346, 5.67513], [9.016062, 3.855475, 5.499846], [5.941329, -0.30088, 5.674896], [0.350835, 0.867118, 5.714329], [7.32728, 1.779476, 5.578687], [2.994657, 0.231229, 14.96236], [8.113799, 5.326664, 14.799263], [5.456289, 0.264899, 14.972122], [5.519952, 2.718307, 14.970702], [5.424414, 5.25589, 14.736078], [4.224353, 1.503511, 16.748202], [6.740541, -1.045756, 16.703085], [4.249116, 6.524103, 16.70181], [6.750238, 4.060945, 16.660069], [6.750713, 6.520852, 16.661233], [5.499689, 2.778684, 0.013919], [5.499971, 5.284231, 0.013823], [2.952693, 0.220131, 0.00393], [8.000414, 5.292334, 0.013395], [5.47896, 0.209346, 0.016325], [6.742049, 4.04454, 1.825962], [6.735158, 6.521502, 1.819989], [4.198435, 1.506646, 1.739177], [6.757375, -1.035843, 1.796235], [4.24013, 6.529679, 1.772799], [8.084517, 5.336101, 3.6257], [5.413953, 0.26481, 3.489102], [10.577235, 5.203746, 3.516196], [5.413816, 5.223892, 3.720482], [2.94441, 0.24871, 3.523128], [2.48002, -0.678226, 12.77813], [6.886132, 5.311357, 12.71458], [4.211216, 1.309554, 13.018017], [3.500903, 5.092394, 12.667481], [5.283639, 3.514761, 12.746859], [4.154079, -0.455499, 10.980071], [6.104161, -2.057317, 10.907344], [3.115324, 6.611589, 10.857099], [5.153703, 5.12795, 10.88843], [2.122658, 1.002728, 10.968198], [3.35203, 4.796183, 9.178393], [5.374511, 3.297254, 9.209995], [2.373081, -0.70039, 9.159344], [6.901688, 5.340681, 9.157008], [3.874112, 1.310019, 9.210941], [5.126674, 5.105751, 7.456285], [7.179346, 3.553277, 7.393579], [4.126417, -0.438485, 7.385994], [6.157051, -2.007076, 7.435652], [3.102688, 6.610373, 7.418332], [6.889143, 5.361812, 5.695362], [3.964674, 1.320882, 5.488022], [3.403738, 4.765491, 5.686579], [5.400548, 3.398363, 5.706901], [2.278523, -0.747254, 5.598449], [0.060214, 0.421322, 12.708556]]}}], "run_times": ["r²SCAN equation of state in the DFT code (1 atoms): 16 s on 16 vCPUs (Intel Xeon).", "vibrations with the learned potential PET-OMat (108 atoms): 66 s on 16 vCPUs (Intel Xeon).", "search for sites, and vibrations, with the learned potential PET-OMat, 4 runs (88 to 108 atoms): 133 to 330 s each on 16 vCPUs (AMD EPYC).", "r²SCAN relaxation, 16 runs (88 to 108 atoms): 35 to 794 s each on 16 vCPUs (AMD EPYC, Intel Xeon).", "search for the boundary's structure with the learned potential PET-OMat, 3 runs (88 to 100 atoms): 44 to 54 s each on 16 vCPUs (Intel Xeon)."]}